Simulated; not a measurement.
{"material": "Au in Ag at 750 K", "family": "solutes at the grain boundaries of a chip's metals", "design": {"metal": "Ag", "solute": "Au", "kelvin": 750}, "subject": "A solute's segregation to high-angle grain boundaries of a metal", "method": "The DFT code: r²SCAN with PAW at 420 eV and Gaussian smearing of 0.2 eV, extrapolated to none, with spin where the host is Ni, and a starting spin on solutes that may keep one. One solute lies in a cube of 108 atoms, or at one of three high-angle boundaries in a periodic bicrystal of 88 to 100. The learned potential PET-OMat (or PET-MAD, for O and F in Ni) picks up to four sites at each, and DFT relaxes them. The boundaries' widths, the harmonic vibrations and the thermal expansion come from such a potential. White and Coghlan's isotherm combines the sites. Each energy is corrected, from DFT's stress, for the strain that the cell would release if the grain could swell or the boundary widen. The boundary's stiffness is the potential's.", "check_against_measurements": {"summary": "Fourteen pairs, eleven in Cu or Ni and one each in Al, Pt and Nb, were compared with tracer diffusion, Auger spectra, microanalysis and boundary energies (among them Divinski and co-workers' on Ag, Bi, Ge and Ni in Cu), whose methods can differ by 0.3 eV, and by 0.9 for Fe in Cu. The change between two solutes, which was tested only in Cu and Ni, was 0.28 eV off, against 0.46 for predicting no change (in Cu alone, 0.27 against 0.34), with 17 of 18 large changes in the right direction, and our values were on average 0.2 eV too strong, and up to 0.5, or 0.7 for Co in Nb, a metal that isn't offered because one of our boundaries in it is unsound. The measured values were about 0.6 of ours, so the error grows with the strength, and none stronger than −1.1 eV was checked outside Fe. In Fe, which isn't offered, ten pairs did worse than predicting no change (0.55 against 0.35). Six more pairs, whose measurements are probably only bounds, came out 0.2 to 0.7 eV stronger than those, and nothing checks a solute in Ag, the deepest site or the added volume. The clean boundaries' energies, which the reports print, failed a check against hot metals (0.92 J/m² in Cu, against 0.63).", "properties": {"free energy of segregation to the boundaries": {"bar": "missed, with an error in a change of 0.28 eV on the fourteen pairs that we picked after seeing the measurements and before calculating, which is just at the bar and beats the 0.46 of predicting no change, and of 0.47 eV, with 12 of 18 large changes in the right direction, under the rules as first written, where predicting no change gives 0.39", "least_change_taken_as_resolved": "0.55 eV"}}, "failed": {"a clean boundary's energy": "an error in a change of 0.60 in the logarithm, against a bar of 0.30 and 0.50 for predicting no change"}}, "limits": "Three ordered boundaries stand for a polycrystal's. The sites fill independently, so solutes neither attract nor repel one another, beyond their own images 7 to 10 Å away. Whether the solute would dissolve or precipitate isn't tested. A site is set aside if the boundary rebuilds around it and stays so without the solute. In the small cell one grain can slide about 1 Å towards a solute. Such sites are kept, and their number is rough. A solute with no preference comes out near −0.05 eV, since the sites that are counted can make several monolayers. A solute with spin starts from one state in each cell, and no lower one is sought. In test cells of non-magnetic metals, of which only Cu's had a grain boundary, other starts lowered none by more than 0.13 eV, except Co in Au (0.7 eV).", "values": [{"property": "volume that one dissolved atom adds", "value": 0.17, "unit": "Å³"}, {"property": "free energy of segregation to the boundaries", "value": -0.083, "unit": "eV"}, {"property": "segregation energy at the deepest site that was calculated", "value": -0.073, "unit": "eV"}], "free_energy_of_segregation_eV_by_kelvin": {"400": -0.057, "500": -0.064, "600": -0.071, "700": -0.079, "800": -0.088, "900": -0.099}, "report": "Ag is fcc here, with a = 4.105 Å and a bulk modulus of 102 GPa.\nIn the grain, Au (in place of one Ag, 12 neighbours at 2.90 Å and the next at 4.11) changes the volume by +0.17 Å³, or +1% of one Ag atom's. The learned potential PET-OMat relaxed that cell, and r²SCAN's forces on it were too small to ask for a further step.\nThe energy to move one Au from the grain to each site, without vibrations, so that a negative one attracts it. The learned potential PET-OMat picked and first relaxed these sites, and r²SCAN in the DFT code relaxed them further wherever its forces asked for that. A site's number names a place in that clean boundary, and is the same for every solute in this metal. Its count can take in other sites that are nearly alike.\n  Σ5(210) tilt, clean 0.58 J/m² at 0 K:\n    -0.06 eV, counted as 10.6 sites/nm² (in place of one Ag, 0.0 Å from site 1, with like sites only 2.62 Å apart, 10 neighbours at 2.63–3.13 Å and the next at 3.94)\n    -0.01 eV, counted as 21.2 sites/nm² (in place of one Ag, 0.0 Å from site 5, with like sites only 2.87 Å apart, 12 neighbours at 2.77–3.01 Å and the next at 4.03)\n    +0.02 eV, counted as 10.6 sites/nm² (in place of one Ag, 0.1 Å from site 2, 11 neighbours at 2.81–3.00 Å and the next at 3.91)\n    +0.12 eV, counted as 5.3 sites/nm² (interstitial, 10 neighbours at 2.63–3.06 Å and the next at 3.54)\n  Σ9(221) tilt, clean 0.45 J/m² at 0 K:\n    -0.07 eV, counted as 7.9 sites/nm² (in place of one Ag, 0.0 Å from site 1, with like sites only 2.90 Å apart, 10 neighbours at 2.73–2.91 Å and the next at 4.00)\n    -0.02 eV, counted as 7.9 sites/nm² (in place of one Ag, 0.0 Å from site 6, with like sites only 2.90 Å apart, 11 neighbours at 2.84–2.97 Å and the next at 4.07)\n    -0.02 eV, counted as 7.9 sites/nm² (in place of one Ag, 0.0 Å from site 4, with like sites only 2.90 Å apart, 11 neighbours at 2.85–2.93 Å and the next at 3.68)\n  Σ5(100) twist, clean 0.47 J/m² at 0 K:\n    -0.03 eV, counted as 19.0 sites/nm² (in place of one Ag, 0.0 Å from site 1, with like sites only 2.71 Å apart, 10 neighbours at 2.70–2.99 Å and the next at 3.74)\n    +0.00 eV, counted as 23.7 sites/nm² (in place of one Ag, 0.0 Å from site 3, with like sites only 2.85 Å apart, 12 neighbours at 2.84–3.03 Å and the next at 4.04)\n    +0.01 eV, counted as 4.7 sites/nm² (in place of one Ag, 0.0 Å from site 2, 12 neighbours at 2.97–3.04 Å and the next at 4.07)\n    +0.46 eV, counted as 4.7 sites/nm² (interstitial, with the grains slid, 9 neighbours at 2.65–2.90 Å and the next at 3.43)\nTo the three boundaries together, at 750 K and a quarter of a monolayer, the free energy of segregation is -0.08 eV. It would be -0.10 without the vibrations and thermal expansion, which are the learned potential's, on the structures that it relaxed.", "cells": [{"cell": "clean grain", "dft_version": "0.2.0", "k_mesh": [6, 6, 6], "energy_eV": -821225.5032094361, "stress_GPa": [[0.0319, -0.0, 0.0], [-0.0, 0.0319, -0.0], [0.0, -0.0, 0.0319]], "total_site_moment_bohr_magnetons": 0.0, "start_made_by": "the ideal lattice", "start_angstrom": {"symbols": ["Ag", "Ag", "Ag", "Ag", "Ag", "Ag", "Ag", "Ag", "Ag", "Ag", "Ag", "Ag", "Ag", "Ag", "Ag", "Ag", "Ag", "Ag", "Ag", "Ag", "Ag", "Ag", "Ag", "Ag", "Ag", "Ag", "Ag", "Ag", "Ag", "Ag", "Ag", "Ag", "Ag", "Ag", "Ag", "Ag", "Ag", "Ag", "Ag", "Ag", "Ag", "Ag", "Ag", "Ag", "Ag", "Ag", "Ag", "Ag", "Ag", "Ag", "Ag", "Ag", "Ag", "Ag", "Ag", "Ag", "Ag", "Ag", "Ag", "Ag", "Ag", "Ag", "Ag", "Ag", "Ag", "Ag", "Ag", "Ag", "Ag", "Ag", "Ag", "Ag", "Ag", "Ag", "Ag", "Ag", "Ag", "Ag", "Ag", "Ag", "Ag", "Ag", "Ag", "Ag", "Ag", "Ag", "Ag", "Ag", "Ag", "Ag", "Ag", "Ag", "Ag", "Ag", "Ag", "Ag", "Ag", "Ag", "Ag", "Ag", "Ag", "Ag", "Ag", "Ag", "Ag", "Ag", "Ag", "Ag"], "cell": [[12.3144, 0.0, 0.0], [0.0, 12.3144, 0.0], [0.0, 0.0, 12.3144]], "positions": [[0.0, 0.0, 0.0], [0.0, 2.0524, 2.0524], [2.0524, 0.0, 2.0524], [2.0524, 2.0524, 0.0], [0.0, 0.0, 4.1048], [0.0, 2.0524, 6.1572], [2.0524, 0.0, 6.1572], [2.0524, 2.0524, 4.1048], [0.0, 0.0, 8.2096], [0.0, 2.0524, 10.262], [2.0524, 0.0, 10.262], [2.0524, 2.0524, 8.2096], [0.0, 4.1048, 0.0], [0.0, 6.1572, 2.0524], [2.0524, 4.1048, 2.0524], [2.0524, 6.1572, 0.0], [0.0, 4.1048, 4.1048], [0.0, 6.1572, 6.1572], [2.0524, 4.1048, 6.1572], [2.0524, 6.1572, 4.1048], [0.0, 4.1048, 8.2096], [0.0, 6.1572, 10.262], [2.0524, 4.1048, 10.262], [2.0524, 6.1572, 8.2096], [0.0, 8.2096, 0.0], [0.0, 10.262, 2.0524], [2.0524, 8.2096, 2.0524], [2.0524, 10.262, 0.0], [0.0, 8.2096, 4.1048], [0.0, 10.262, 6.1572], [2.0524, 8.2096, 6.1572], [2.0524, 10.262, 4.1048], [0.0, 8.2096, 8.2096], [0.0, 10.262, 10.262], [2.0524, 8.2096, 10.262], [2.0524, 10.262, 8.2096], [4.1048, 0.0, 0.0], [4.1048, 2.0524, 2.0524], [6.1572, 0.0, 2.0524], [6.1572, 2.0524, 0.0], [4.1048, 0.0, 4.1048], [4.1048, 2.0524, 6.1572], [6.1572, 0.0, 6.1572], [6.1572, 2.0524, 4.1048], [4.1048, 0.0, 8.2096], [4.1048, 2.0524, 10.262], [6.1572, 0.0, 10.262], [6.1572, 2.0524, 8.2096], [4.1048, 4.1048, 0.0], [4.1048, 6.1572, 2.0524], [6.1572, 4.1048, 2.0524], [6.1572, 6.1572, 0.0], [4.1048, 4.1048, 4.1048], [4.1048, 6.1572, 6.1572], [6.1572, 4.1048, 6.1572], [6.1572, 6.1572, 4.1048], [4.1048, 4.1048, 8.2096], [4.1048, 6.1572, 10.262], [6.1572, 4.1048, 10.262], [6.1572, 6.1572, 8.2096], [4.1048, 8.2096, 0.0], [4.1048, 10.262, 2.0524], [6.1572, 8.2096, 2.0524], [6.1572, 10.262, 0.0], [4.1048, 8.2096, 4.1048], [4.1048, 10.262, 6.1572], [6.1572, 8.2096, 6.1572], [6.1572, 10.262, 4.1048], [4.1048, 8.2096, 8.2096], [4.1048, 10.262, 10.262], [6.1572, 8.2096, 10.262], [6.1572, 10.262, 8.2096], [8.2096, 0.0, 0.0], [8.2096, 2.0524, 2.0524], [10.262, 0.0, 2.0524], [10.262, 2.0524, 0.0], [8.2096, 0.0, 4.1048], [8.2096, 2.0524, 6.1572], [10.262, 0.0, 6.1572], [10.262, 2.0524, 4.1048], [8.2096, 0.0, 8.2096], [8.2096, 2.0524, 10.262], [10.262, 0.0, 10.262], [10.262, 2.0524, 8.2096], [8.2096, 4.1048, 0.0], [8.2096, 6.1572, 2.0524], [10.262, 4.1048, 2.0524], [10.262, 6.1572, 0.0], [8.2096, 4.1048, 4.1048], [8.2096, 6.1572, 6.1572], [10.262, 4.1048, 6.1572], [10.262, 6.1572, 4.1048], [8.2096, 4.1048, 8.2096], [8.2096, 6.1572, 10.262], [10.262, 4.1048, 10.262], [10.262, 6.1572, 8.2096], [8.2096, 8.2096, 0.0], [8.2096, 10.262, 2.0524], [10.262, 8.2096, 2.0524], [10.262, 10.262, 0.0], [8.2096, 8.2096, 4.1048], [8.2096, 10.262, 6.1572], [10.262, 8.2096, 6.1572], [10.262, 10.262, 4.1048], [8.2096, 8.2096, 8.2096], [8.2096, 10.262, 10.262], [10.262, 8.2096, 10.262], [10.262, 10.262, 8.2096]]}, "relaxed_by_dft_angstrom": {"symbols": ["Ag", "Ag", "Ag", "Ag", "Ag", "Ag", "Ag", "Ag", "Ag", "Ag", "Ag", "Ag", "Ag", "Ag", "Ag", "Ag", "Ag", "Ag", "Ag", "Ag", "Ag", "Ag", "Ag", "Ag", "Ag", "Ag", "Ag", "Ag", "Ag", "Ag", "Ag", "Ag", "Ag", "Ag", "Ag", "Ag", "Ag", "Ag", "Ag", "Ag", "Ag", "Ag", "Ag", "Ag", "Ag", "Ag", "Ag", "Ag", "Ag", "Ag", "Ag", "Ag", "Ag", "Ag", "Ag", "Ag", "Ag", "Ag", "Ag", "Ag", "Ag", "Ag", "Ag", "Ag", "Ag", "Ag", "Ag", "Ag", "Ag", "Ag", "Ag", "Ag", "Ag", "Ag", "Ag", "Ag", "Ag", "Ag", "Ag", "Ag", "Ag", "Ag", "Ag", "Ag", "Ag", "Ag", "Ag", "Ag", "Ag", "Ag", "Ag", "Ag", "Ag", "Ag", "Ag", "Ag", "Ag", "Ag", "Ag", "Ag", "Ag", "Ag", "Ag", "Ag", "Ag", "Ag", "Ag", "Ag"], "cell": [[12.3144, 0.0, 0.0], [0.0, 12.3144, 0.0], [0.0, 0.0, 12.3144]], "positions": [[0.0, 0.0, 0.0], [0.0, 2.0524, 2.0524], [2.0524, 0.0, 2.0524], [2.0524, 2.0524, 0.0], [0.0, 0.0, 4.1048], [0.0, 2.0524, 6.1572], [2.0524, 0.0, 6.1572], [2.0524, 2.0524, 4.1048], [0.0, 0.0, 8.2096], [0.0, 2.0524, 10.262], [2.0524, 0.0, 10.262], [2.0524, 2.0524, 8.2096], [0.0, 4.1048, 0.0], [0.0, 6.1572, 2.0524], [2.0524, 4.1048, 2.0524], [2.0524, 6.1572, 0.0], [0.0, 4.1048, 4.1048], [0.0, 6.1572, 6.1572], [2.0524, 4.1048, 6.1572], [2.0524, 6.1572, 4.1048], [0.0, 4.1048, 8.2096], [0.0, 6.1572, 10.262], [2.0524, 4.1048, 10.262], [2.0524, 6.1572, 8.2096], [0.0, 8.2096, 0.0], [0.0, 10.262, 2.0524], [2.0524, 8.2096, 2.0524], [2.0524, 10.262, 0.0], [0.0, 8.2096, 4.1048], [0.0, 10.262, 6.1572], [2.0524, 8.2096, 6.1572], [2.0524, 10.262, 4.1048], [0.0, 8.2096, 8.2096], [0.0, 10.262, 10.262], [2.0524, 8.2096, 10.262], [2.0524, 10.262, 8.2096], [4.1048, 0.0, 0.0], [4.1048, 2.0524, 2.0524], [6.1572, 0.0, 2.0524], [6.1572, 2.0524, 0.0], [4.1048, 0.0, 4.1048], [4.1048, 2.0524, 6.1572], [6.1572, 0.0, 6.1572], [6.1572, 2.0524, 4.1048], [4.1048, 0.0, 8.2096], [4.1048, 2.0524, 10.262], [6.1572, 0.0, 10.262], [6.1572, 2.0524, 8.2096], [4.1048, 4.1048, 0.0], [4.1048, 6.1572, 2.0524], [6.1572, 4.1048, 2.0524], [6.1572, 6.1572, 0.0], [4.1048, 4.1048, 4.1048], [4.1048, 6.1572, 6.1572], [6.1572, 4.1048, 6.1572], [6.1572, 6.1572, 4.1048], [4.1048, 4.1048, 8.2096], [4.1048, 6.1572, 10.262], [6.1572, 4.1048, 10.262], [6.1572, 6.1572, 8.2096], [4.1048, 8.2096, 0.0], [4.1048, 10.262, 2.0524], [6.1572, 8.2096, 2.0524], [6.1572, 10.262, 0.0], [4.1048, 8.2096, 4.1048], [4.1048, 10.262, 6.1572], [6.1572, 8.2096, 6.1572], [6.1572, 10.262, 4.1048], [4.1048, 8.2096, 8.2096], [4.1048, 10.262, 10.262], [6.1572, 8.2096, 10.262], [6.1572, 10.262, 8.2096], [8.2096, 0.0, 0.0], [8.2096, 2.0524, 2.0524], [10.262, 0.0, 2.0524], [10.262, 2.0524, 0.0], [8.2096, 0.0, 4.1048], [8.2096, 2.0524, 6.1572], [10.262, 0.0, 6.1572], [10.262, 2.0524, 4.1048], [8.2096, 0.0, 8.2096], [8.2096, 2.0524, 10.262], [10.262, 0.0, 10.262], [10.262, 2.0524, 8.2096], [8.2096, 4.1048, 0.0], [8.2096, 6.1572, 2.0524], [10.262, 4.1048, 2.0524], [10.262, 6.1572, 0.0], [8.2096, 4.1048, 4.1048], [8.2096, 6.1572, 6.1572], [10.262, 4.1048, 6.1572], [10.262, 6.1572, 4.1048], [8.2096, 4.1048, 8.2096], [8.2096, 6.1572, 10.262], [10.262, 4.1048, 10.262], [10.262, 6.1572, 8.2096], [8.2096, 8.2096, 0.0], [8.2096, 10.262, 2.0524], [10.262, 8.2096, 2.0524], [10.262, 10.262, 0.0], [8.2096, 8.2096, 4.1048], [8.2096, 10.262, 6.1572], [10.262, 8.2096, 6.1572], [10.262, 10.262, 4.1048], [8.2096, 8.2096, 8.2096], [8.2096, 10.262, 10.262], [10.262, 8.2096, 10.262], [10.262, 10.262, 8.2096]]}}, {"cell": "grain with one Au", "site": "in place of one Ag, 12 neighbours at 2.90 Å and the next at 4.11", "energy_from_the_grain_eV": 0.0, "dft_version": "0.2.0", "k_mesh": [6, 6, 6], "energy_eV": -826785.3060263814, "stress_GPa": [[0.0226, -0.0, -0.0], [-0.0, 0.0226, -0.0], [-0.0, -0.0, 0.0226]], "total_site_moment_bohr_magnetons": 0.0, "start_made_by": "relaxation in the learned potential PET-OMat", "start_angstrom": {"symbols": ["Au", "Ag", "Ag", "Ag", "Ag", "Ag", "Ag", "Ag", "Ag", "Ag", "Ag", "Ag", "Ag", "Ag", "Ag", "Ag", "Ag", "Ag", "Ag", "Ag", "Ag", "Ag", "Ag", "Ag", "Ag", "Ag", "Ag", "Ag", "Ag", "Ag", "Ag", "Ag", "Ag", "Ag", "Ag", "Ag", "Ag", "Ag", "Ag", "Ag", "Ag", "Ag", "Ag", "Ag", "Ag", "Ag", "Ag", "Ag", "Ag", "Ag", "Ag", "Ag", "Ag", "Ag", "Ag", "Ag", "Ag", "Ag", "Ag", "Ag", "Ag", "Ag", "Ag", "Ag", "Ag", "Ag", "Ag", "Ag", "Ag", "Ag", "Ag", "Ag", "Ag", "Ag", "Ag", "Ag", "Ag", "Ag", "Ag", "Ag", "Ag", "Ag", "Ag", "Ag", "Ag", "Ag", "Ag", "Ag", "Ag", "Ag", "Ag", "Ag", "Ag", "Ag", "Ag", "Ag", "Ag", "Ag", "Ag", "Ag", "Ag", "Ag", "Ag", "Ag", "Ag", "Ag", "Ag", "Ag"], "cell": [[12.3144, 0.0, 0.0], [0.0, 12.3144, 0.0], [0.0, 0.0, 12.3144]], "positions": [[0.001142, 0.002503, 0.005775], [0.001142, 2.055019, 2.058291], [2.053657, 0.002503, 2.058291], [2.053657, 2.055019, 0.005775], [0.001142, 0.002503, 4.119351], [0.001142, 2.057287, 6.162975], [2.055926, 0.002503, 6.162975], [2.053326, 2.054688, 4.110287], [0.001142, 0.002503, 8.206599], [0.001142, 2.055019, 10.267659], [2.053657, 0.002503, 10.267659], [2.053326, 2.054688, 8.215663], [0.001142, 4.116079, 0.005775], [0.001142, 6.159703, 2.060559], [2.053326, 4.107015, 2.05796], [2.055926, 6.159703, 0.005775], [0.001142, 4.105417, 4.108689], [0.001142, 6.159703, 6.162975], [2.053477, 4.107426, 6.162975], [2.053477, 6.159703, 4.110698], [0.001142, 4.105417, 8.217261], [0.001142, 6.159703, 10.265391], [2.053326, 4.107015, 10.26799], [2.053477, 6.159703, 8.215252], [0.001142, 8.203327, 0.005775], [0.001142, 10.264387, 2.058291], [2.053326, 8.212392, 2.05796], [2.053657, 10.264387, 0.005775], [0.001142, 8.213989, 4.108689], [0.001142, 10.262119, 6.162975], [2.053477, 8.211981, 6.162975], [2.053326, 10.264718, 4.110287], [0.001142, 8.213989, 8.217261], [0.001142, 10.264387, 10.267659], [2.053326, 8.212392, 10.26799], [2.053326, 10.264718, 8.215663], [4.114717, 0.002503, 0.005775], [4.105653, 2.054688, 2.05796], [6.158342, 0.002503, 2.060559], [6.158342, 2.057287, 0.005775], [4.104055, 0.002503, 4.108689], [4.106064, 2.054838, 6.162975], [6.158342, 0.002503, 6.162975], [6.158342, 2.054838, 4.110698], [4.104055, 0.002503, 8.217261], [4.105653, 2.054688, 10.26799], [6.158342, 0.002503, 10.265391], [6.158342, 2.054838, 8.215252], [4.104055, 4.105417, 0.005775], [4.106064, 6.159703, 2.05811], [6.158342, 4.107426, 2.05811], [6.158342, 6.159703, 0.005775], [4.105987, 4.107349, 4.110621], [4.105872, 6.159703, 6.162975], [6.158342, 4.107233, 6.162975], [6.158342, 6.159703, 4.110505], [4.105987, 4.107349, 8.215329], [4.106064, 6.159703, 10.26784], [6.158342, 4.107426, 10.26784], [6.158342, 6.159703, 8.215445], [4.104055, 8.213989, 0.005775], [4.105653, 10.264718, 2.05796], [6.158342, 8.211981, 2.05811], [6.158342, 10.262119, 0.005775], [4.105987, 8.212057, 4.110621], [4.106064, 10.264568, 6.162975], [6.158342, 8.212173, 6.162975], [6.158342, 10.264568, 4.110698], [4.105987, 8.212057, 8.215329], [4.105653, 10.264718, 10.26799], [6.158342, 8.211981, 10.26784], [6.158342, 10.264568, 8.215252], [8.201966, 0.002503, 0.005775], [8.21103, 2.054688, 2.05796], [10.263026, 0.002503, 2.058291], [10.263026, 2.055019, 0.005775], [8.212628, 0.002503, 4.108689], [8.210619, 2.054838, 6.162975], [10.260758, 0.002503, 6.162975], [10.263357, 2.054688, 4.110287], [8.212628, 0.002503, 8.217261], [8.21103, 2.054688, 10.26799], [10.263026, 0.002503, 10.267659], [10.263357, 2.054688, 8.215663], [8.212628, 4.105417, 0.005775], [8.210619, 6.159703, 2.05811], [10.263357, 4.107015, 2.05796], [10.260758, 6.159703, 0.005775], [8.210696, 4.107349, 4.110621], [8.210812, 6.159703, 6.162975], [10.263207, 4.107426, 6.162975], [10.263207, 6.159703, 4.110698], [8.210696, 4.107349, 8.215329], [8.210619, 6.159703, 10.26784], [10.263357, 4.107015, 10.26799], [10.263207, 6.159703, 8.215252], [8.212628, 8.213989, 0.005775], [8.21103, 10.264718, 2.05796], [10.263357, 8.212392, 2.05796], [10.263026, 10.264387, 0.005775], [8.210696, 8.212057, 4.110621], [8.210619, 10.264568, 6.162975], [10.263207, 8.211981, 6.162975], [10.263357, 10.264718, 4.110287], [8.210696, 8.212057, 8.215329], [8.21103, 10.264718, 10.26799], [10.263357, 8.212392, 10.26799], [10.263357, 10.264718, 8.215663]]}, "relaxed_by_dft_angstrom": {"symbols": ["Au", "Ag", "Ag", "Ag", "Ag", "Ag", "Ag", "Ag", "Ag", "Ag", "Ag", "Ag", "Ag", "Ag", "Ag", "Ag", "Ag", "Ag", "Ag", "Ag", "Ag", "Ag", "Ag", "Ag", "Ag", "Ag", "Ag", "Ag", "Ag", "Ag", "Ag", "Ag", "Ag", "Ag", "Ag", "Ag", "Ag", "Ag", "Ag", "Ag", "Ag", "Ag", "Ag", "Ag", "Ag", "Ag", "Ag", "Ag", "Ag", "Ag", "Ag", "Ag", "Ag", "Ag", "Ag", "Ag", "Ag", "Ag", "Ag", "Ag", "Ag", "Ag", "Ag", "Ag", "Ag", "Ag", "Ag", "Ag", "Ag", "Ag", "Ag", "Ag", "Ag", "Ag", "Ag", "Ag", "Ag", "Ag", "Ag", "Ag", "Ag", "Ag", "Ag", "Ag", "Ag", "Ag", "Ag", "Ag", "Ag", "Ag", "Ag", "Ag", "Ag", "Ag", "Ag", "Ag", "Ag", "Ag", "Ag", "Ag", "Ag", "Ag", "Ag", "Ag", "Ag", "Ag", "Ag", "Ag"], "cell": [[12.3144, 0.0, 0.0], [0.0, 12.3144, 0.0], [0.0, 0.0, 12.3144]], "positions": [[0.001142, 0.002503, 0.005775], [0.001142, 2.055019, 2.058291], [2.053658, 0.002503, 2.058291], [2.053658, 2.055019, 0.005775], [0.001142, 0.002503, 4.119351], [0.001142, 2.057287, 6.162975], [2.055926, 0.002503, 6.162975], [2.053327, 2.054688, 4.110287], [0.001142, 0.002503, 8.206599], [0.001142, 2.055019, 10.267659], [2.053658, 0.002503, 10.267659], [2.053327, 2.054688, 8.215663], [0.001142, 4.116079, 0.005775], [0.001142, 6.159703, 2.060559], [2.053327, 4.107015, 2.05796], [2.055926, 6.159703, 0.005775], [0.001142, 4.105417, 4.108689], [0.001142, 6.159703, 6.162975], [2.053477, 4.107426, 6.162975], [2.053477, 6.159703, 4.110698], [0.001142, 4.105417, 8.217261], [0.001142, 6.159703, 10.265391], [2.053327, 4.107015, 10.26799], [2.053477, 6.159703, 8.215252], [0.001142, 8.203327, 0.005775], [0.001142, 10.264387, 2.058291], [2.053327, 8.212391, 2.05796], [2.053658, 10.264387, 0.005775], [0.001142, 8.213989, 4.108689], [0.001142, 10.262119, 6.162975], [2.053477, 8.21198, 6.162975], [2.053327, 10.264718, 4.110287], [0.001142, 8.213989, 8.217261], [0.001142, 10.264387, 10.267659], [2.053327, 8.212391, 10.26799], [2.053327, 10.264718, 8.215663], [4.114718, 0.002503, 0.005775], [4.105653, 2.054688, 2.05796], [6.158342, 0.002503, 2.060559], [6.158342, 2.057287, 0.005775], [4.104056, 0.002503, 4.108689], [4.106064, 2.054838, 6.162975], [6.158342, 0.002503, 6.162975], [6.158342, 2.054838, 4.110698], [4.104056, 0.002503, 8.217261], [4.105653, 2.054688, 10.26799], [6.158342, 0.002503, 10.265391], [6.158342, 2.054838, 8.215252], [4.104056, 4.105417, 0.005775], [4.106064, 6.159703, 2.05811], [6.158342, 4.107426, 2.05811], [6.158342, 6.159703, 0.005775], [4.105988, 4.107349, 4.110621], [4.105872, 6.159703, 6.162975], [6.158342, 4.107233, 6.162975], [6.158342, 6.159703, 4.110505], [4.105988, 4.107349, 8.215329], [4.106064, 6.159703, 10.26784], [6.158342, 4.107426, 10.26784], [6.158342, 6.159703, 8.215445], [4.104056, 8.213989, 0.005775], [4.105653, 10.264718, 2.05796], [6.158342, 8.21198, 2.05811], [6.158342, 10.262119, 0.005775], [4.105988, 8.212057, 4.110621], [4.106064, 10.264568, 6.162975], [6.158342, 8.212173, 6.162975], [6.158342, 10.264568, 4.110698], [4.105988, 8.212057, 8.215329], [4.105653, 10.264718, 10.26799], [6.158342, 8.21198, 10.26784], [6.158342, 10.264568, 8.215252], [8.201966, 0.002503, 0.005775], [8.21103, 2.054688, 2.05796], [10.263026, 0.002503, 2.058291], [10.263026, 2.055019, 0.005775], [8.212628, 0.002503, 4.108689], [8.210619, 2.054838, 6.162975], [10.260758, 0.002503, 6.162975], [10.263357, 2.054688, 4.110287], [8.212628, 0.002503, 8.217261], [8.21103, 2.054688, 10.26799], [10.263026, 0.002503, 10.267659], [10.263357, 2.054688, 8.215663], [8.212628, 4.105417, 0.005775], [8.210619, 6.159703, 2.05811], [10.263357, 4.107015, 2.05796], [10.260758, 6.159703, 0.005775], [8.210696, 4.107349, 4.110621], [8.210812, 6.159703, 6.162975], [10.263207, 4.107426, 6.162975], [10.263207, 6.159703, 4.110698], [8.210696, 4.107349, 8.215329], [8.210619, 6.159703, 10.26784], [10.263357, 4.107015, 10.26799], [10.263207, 6.159703, 8.215252], [8.212628, 8.213989, 0.005775], [8.21103, 10.264718, 2.05796], [10.263357, 8.212391, 2.05796], [10.263026, 10.264387, 0.005775], [8.210696, 8.212057, 4.110621], [8.210619, 10.264568, 6.162975], [10.263207, 8.21198, 6.162975], [10.263357, 10.264718, 4.110287], [8.210696, 8.212057, 8.215329], [8.21103, 10.264718, 10.26799], [10.263357, 8.212391, 10.26799], [10.263357, 10.264718, 8.215663]]}}, {"cell": "clean Σ5(210) tilt boundary", "dft_version": "0.2.0", "k_mesh": [4, 4, 2], "energy_eV": -669141.2362920506, "stress_GPa": [[1.3057, 0.0132, -0.051], [0.0132, 1.2014, -0.0034], [-0.051, -0.0034, -0.1308]], "total_site_moment_bohr_magnetons": 0.0, "start_made_by": "relaxation in the learned potential PET-OMat", "start_angstrom": {"symbols": ["Ag", "Ag", "Ag", "Ag", "Ag", "Ag", "Ag", "Ag", "Ag", "Ag", "Ag", "Ag", "Ag", "Ag", "Ag", "Ag", "Ag", "Ag", "Ag", "Ag", "Ag", "Ag", "Ag", "Ag", "Ag", "Ag", "Ag", "Ag", "Ag", "Ag", "Ag", "Ag", "Ag", "Ag", "Ag", "Ag", "Ag", "Ag", "Ag", "Ag", "Ag", "Ag", "Ag", "Ag", "Ag", "Ag", "Ag", "Ag", "Ag", "Ag", "Ag", "Ag", "Ag", "Ag", "Ag", "Ag", "Ag", "Ag", "Ag", "Ag", "Ag", "Ag", "Ag", "Ag", "Ag", "Ag", "Ag", "Ag", "Ag", "Ag", "Ag", "Ag", "Ag", "Ag", "Ag", "Ag", "Ag", "Ag", "Ag", "Ag", "Ag", "Ag", "Ag", "Ag", "Ag", "Ag", "Ag", "Ag"], "cell": [[8.2096, 0.0, 0.0], [0.0, 9.178612, 0.0], [-2.086607, -0.99435, 21.018016]], "positions": [[4.089024, 8.256293, 16.627989], [6.142003, 0.903099, 17.234686], [4.088238, 2.681106, 18.264628], [4.086568, -0.025591, 19.234458], [6.138613, 1.785437, 20.091038], [6.138216, -0.969937, 21.029287], [2.067226, 1.858345, 0.949521], [4.119271, 3.669373, 1.806101], [4.117601, 0.962676, 2.775931], [2.063837, 2.740683, 3.805873], [2.064415, -0.023205, 4.41257], [4.09485, 1.889257, 15.314004], [6.152598, 3.696164, 14.006377], [2.047159, 0.931087, 13.394127], [4.10083, 2.707846, 12.372194], [4.102263, 0.012988, 11.399989], [2.05052, 1.821891, 10.520279], [4.103576, 3.630794, 9.64057], [4.10501, 0.935936, 8.668365], [6.158681, 2.712695, 7.646432], [2.053241, -0.052382, 7.034182], [4.11099, 1.754525, 5.726555], [6.141424, 3.666987, 16.627989], [-0.015197, 5.492405, 17.234686], [6.140638, 7.270412, 18.264628], [6.138968, 4.563715, 19.234458], [-0.018587, 6.374743, 20.091038], [-0.018984, 3.619369, 21.029287], [4.119626, 6.447651, 0.949521], [6.171671, 8.258678, 1.806101], [6.170001, 5.551982, 2.775931], [4.116237, 7.329989, 3.805873], [4.116815, 4.566101, 4.41257], [6.14725, 6.478562, 15.314004], [-0.004602, 8.28547, 14.006377], [4.099559, 5.520393, 13.394127], [6.15323, 7.297152, 12.372194], [6.154663, 4.602294, 11.399989], [4.10292, 6.411197, 10.520279], [6.155976, 8.2201, 9.64057], [6.15741, 5.525242, 8.668365], [0.001481, 7.302001, 7.646432], [4.105641, 4.536924, 7.034182], [6.16339, 6.343831, 5.726555], [-0.015776, 8.256293, 16.627989], [2.037203, 0.903099, 17.234686], [-0.016562, 2.681106, 18.264628], [-0.018232, -0.025591, 19.234458], [2.033813, 1.785437, 20.091038], [2.033416, -0.969937, 21.029287], [6.172026, 1.858345, 0.949521], [0.014471, 3.669373, 1.806101], [0.012801, 0.962676, 2.775931], [6.168637, 2.740683, 3.805873], [6.169215, -0.023205, 4.41257], [-0.00995, 1.889257, 15.314004], [2.047798, 3.696164, 14.006377], [6.151959, 0.931087, 13.394127], [-0.00397, 2.707846, 12.372194], [-0.002537, 0.012988, 11.399989], [6.15532, 1.821891, 10.520279], [-0.001224, 3.630794, 9.64057], [0.00021, 0.935936, 8.668365], [2.053881, 2.712695, 7.646432], [6.158041, -0.052382, 7.034182], [0.00619, 1.754525, 5.726555], [2.036624, 3.666987, 16.627989], [4.089603, 5.492405, 17.234686], [2.035838, 7.270412, 18.264628], [2.034168, 4.563715, 19.234458], [4.086213, 6.374743, 20.091038], [4.085816, 3.619369, 21.029287], [0.014826, 6.447651, 0.949521], [2.066871, 8.258678, 1.806101], [2.065201, 5.551982, 2.775931], [0.011437, 7.329989, 3.805873], [0.012015, 4.566101, 4.41257], [2.04245, 6.478562, 15.314004], [4.100198, 8.28547, 14.006377], [-0.005241, 5.520393, 13.394127], [2.04843, 7.297152, 12.372194], [2.049863, 4.602294, 11.399989], [-0.00188, 6.411197, 10.520279], [2.051176, 8.2201, 9.64057], [2.05261, 5.525242, 8.668365], [4.106281, 7.302001, 7.646432], [0.000841, 4.536924, 7.034182], [2.05859, 6.343831, 5.726555]]}, "relaxed_by_dft_angstrom": {"symbols": ["Ag", "Ag", "Ag", "Ag", "Ag", "Ag", "Ag", "Ag", "Ag", "Ag", "Ag", "Ag", "Ag", "Ag", "Ag", "Ag", "Ag", "Ag", "Ag", "Ag", "Ag", "Ag", "Ag", "Ag", "Ag", "Ag", "Ag", "Ag", "Ag", "Ag", "Ag", "Ag", "Ag", "Ag", "Ag", "Ag", "Ag", "Ag", "Ag", "Ag", "Ag", "Ag", "Ag", "Ag", "Ag", "Ag", "Ag", "Ag", "Ag", "Ag", "Ag", "Ag", "Ag", "Ag", "Ag", "Ag", "Ag", "Ag", "Ag", "Ag", "Ag", "Ag", "Ag", "Ag", "Ag", "Ag", "Ag", "Ag", "Ag", "Ag", "Ag", "Ag", "Ag", "Ag", "Ag", "Ag", "Ag", "Ag", "Ag", "Ag", "Ag", "Ag", "Ag", "Ag", "Ag", "Ag", "Ag", "Ag"], "cell": [[8.2096, 0.0, 0.0], [0.0, 9.178612, 0.0], [-2.086607, -0.99435, 21.018016]], "positions": [[4.089024, 8.256293, 16.627989], [6.142003, 0.903099, 17.234686], [4.088238, 2.681106, 18.264628], [4.086568, -0.025591, 19.234458], [6.138613, 1.785437, 20.091038], [6.138216, -0.969937, 21.029287], [2.067226, 1.858345, 0.949521], [4.119271, 3.669373, 1.806101], [4.117601, 0.962676, 2.775931], [2.063837, 2.740683, 3.805873], [2.064415, -0.023205, 4.41257], [4.09485, 1.889257, 15.314004], [6.152598, 3.696164, 14.006377], [2.047159, 0.931087, 13.394127], [4.10083, 2.707846, 12.372194], [4.102263, 0.012988, 11.399989], [2.05052, 1.821891, 10.520279], [4.103576, 3.630794, 9.64057], [4.10501, 0.935936, 8.668365], [6.158681, 2.712695, 7.646432], [2.053241, -0.052382, 7.034182], [4.11099, 1.754525, 5.726555], [6.141424, 3.666987, 16.627989], [-0.015197, 5.492405, 17.234686], [6.140638, 7.270412, 18.264628], [6.138968, 4.563715, 19.234458], [-0.018587, 6.374743, 20.091038], [-0.018984, 3.619369, 21.029287], [4.119626, 6.447651, 0.949521], [6.171671, 8.258679, 1.806101], [6.170001, 5.551982, 2.775931], [4.116237, 7.329989, 3.805873], [4.116815, 4.566101, 4.41257], [6.14725, 6.478563, 15.314004], [-0.004602, 8.28547, 14.006377], [4.099559, 5.520393, 13.394127], [6.15323, 7.297152, 12.372194], [6.154663, 4.602294, 11.399989], [4.10292, 6.411197, 10.520279], [6.155976, 8.2201, 9.64057], [6.15741, 5.525242, 8.668365], [0.001481, 7.302001, 7.646432], [4.105641, 4.536924, 7.034182], [6.16339, 6.343831, 5.726555], [-0.015776, 8.256293, 16.627989], [2.037203, 0.903099, 17.234686], [-0.016562, 2.681106, 18.264628], [-0.018232, -0.025591, 19.234458], [2.033813, 1.785437, 20.091038], [2.033416, -0.969937, 21.029287], [6.172026, 1.858345, 0.949521], [0.014471, 3.669373, 1.806101], [0.012801, 0.962676, 2.775931], [6.168637, 2.740683, 3.805873], [6.169215, -0.023205, 4.41257], [-0.00995, 1.889257, 15.314004], [2.047798, 3.696164, 14.006377], [6.151959, 0.931087, 13.394127], [-0.00397, 2.707846, 12.372194], [-0.002537, 0.012988, 11.399989], [6.15532, 1.821891, 10.520279], [-0.001224, 3.630794, 9.64057], [0.00021, 0.935936, 8.668365], [2.053881, 2.712695, 7.646432], [6.158041, -0.052382, 7.034182], [0.00619, 1.754525, 5.726555], [2.036624, 3.666987, 16.627989], [4.089603, 5.492405, 17.234686], [2.035838, 7.270412, 18.264628], [2.034168, 4.563715, 19.234458], [4.086213, 6.374743, 20.091038], [4.085816, 3.619369, 21.029287], [0.014826, 6.447651, 0.949521], [2.066871, 8.258679, 1.806101], [2.065201, 5.551982, 2.775931], [0.011437, 7.329989, 3.805873], [0.012015, 4.566101, 4.41257], [2.04245, 6.478563, 15.314004], [4.100198, 8.28547, 14.006377], [-0.005241, 5.520393, 13.394127], [2.04843, 7.297152, 12.372194], [2.049863, 4.602294, 11.399989], [-0.00188, 6.411197, 10.520279], [2.051176, 8.2201, 9.64057], [2.05261, 5.525242, 8.668365], [4.106281, 7.302001, 7.646432], [0.000841, 4.536924, 7.034182], [2.05859, 6.343831, 5.726555]]}}, {"cell": "Σ5(210) tilt boundary with one Au", "site": "in place of one Ag, 0.0 Å from site 1, with like sites only 2.62 Å apart, 10 neighbours at 2.63–3.13 Å and the next at 3.94", "energy_from_the_grain_eV": -0.061, "k_mesh": [4, 4, 2], "energy_eV": -674701.0996258799, "stress_GPa": [[1.2793, 0.0118, -0.0432], [0.0118, 1.1768, 0.0226], [-0.0432, 0.0226, -0.1759]], "total_site_moment_bohr_magnetons": 0.0, "start_made_by": "relaxation in the learned potential PET-OMat", "start_angstrom": {"symbols": ["Ag", "Ag", "Ag", "Ag", "Ag", "Ag", "Ag", "Ag", "Ag", "Ag", "Ag", "Ag", "Ag", "Ag", "Ag", "Ag", "Ag", "Ag", "Ag", "Ag", "Ag", "Ag", "Ag", "Ag", "Ag", "Ag", "Ag", "Ag", "Ag", "Ag", "Ag", "Ag", "Ag", "Ag", "Ag", "Ag", "Ag", "Ag", "Ag", "Ag", "Ag", "Ag", "Ag", "Ag", "Au", "Ag", "Ag", "Ag", "Ag", "Ag", "Ag", "Ag", "Ag", "Ag", "Ag", "Ag", "Ag", "Ag", "Ag", "Ag", "Ag", "Ag", "Ag", "Ag", "Ag", "Ag", "Ag", "Ag", "Ag", "Ag", "Ag", "Ag", "Ag", "Ag", "Ag", "Ag", "Ag", "Ag", "Ag", "Ag", "Ag", "Ag", "Ag", "Ag", "Ag", "Ag", "Ag", "Ag"], "cell": [[8.2096, 0.0, 0.0], [0.0, 9.178612, 0.0], [-2.086607, -0.99435, 21.018016]], "positions": [[4.085949, 8.251955, 16.632399], [6.149895, 0.892373, 17.227429], [4.087145, 2.663391, 18.262057], [4.086557, -0.030362, 19.23859], [6.13648, 1.781483, 20.09479], [6.136612, -0.97473, 21.038097], [2.066023, 1.854785, 0.954436], [4.119686, 3.665772, 1.810846], [4.117554, 0.961268, 2.782872], [2.063221, 2.739285, 3.808902], [2.06467, -0.022966, 4.42014], [4.095313, 1.89167, 15.317564], [6.158765, 3.711354, 14.013161], [2.052712, 0.947535, 13.390205], [4.102358, 2.725067, 12.378595], [4.103745, 0.025356, 11.403265], [2.051538, 1.83329, 10.523339], [4.104493, 3.640471, 9.644549], [4.105129, 0.945002, 8.673243], [6.15937, 2.721317, 7.65053], [2.052567, -0.044551, 7.040706], [4.111146, 1.756664, 5.732436], [6.138208, 3.659549, 16.633804], [-0.017419, 5.479691, 17.247818], [6.133338, 7.262047, 18.277658], [6.133502, 4.558456, 19.241207], [-0.018875, 6.365362, 20.107916], [-0.019964, 3.614182, 21.038526], [4.120994, 6.442821, 0.957192], [6.170612, 8.255637, 1.814345], [6.170737, 5.54907, 2.782144], [4.116444, 7.328815, 3.813199], [4.11637, 4.564943, 4.417319], [6.154343, 6.490976, 15.318397], [-0.003256, 8.306424, 14.017115], [4.101537, 5.535549, 13.412383], [6.155619, 7.310066, 12.378109], [6.15289, 4.614147, 11.405744], [4.104373, 6.422362, 10.528537], [6.156671, 8.229727, 9.646228], [6.155977, 5.533494, 8.673993], [0.001616, 7.309445, 7.652755], [4.104394, 4.544315, 7.03913], [6.163396, 6.346342, 5.73291], [-0.0159, 8.235513, 16.643731], [2.025641, 0.893561, 17.227555], [-0.018037, 2.688676, 18.27703], [-0.019113, -0.026472, 19.249757], [2.03485, 1.780917, 20.093416], [2.033507, -0.974007, 21.039187], [6.171051, 1.853569, 0.955717], [0.012849, 3.666245, 1.812317], [0.012408, 0.960628, 2.78289], [6.169116, 2.739929, 3.811938], [6.168834, -0.023272, 4.419803], [-0.010637, 1.888985, 15.315147], [2.045771, 3.711524, 14.014158], [6.149002, 0.947836, 13.389309], [-0.002097, 2.718423, 12.376836], [-0.001425, 0.021481, 11.409117], [6.156462, 1.833323, 10.523374], [0.000198, 3.640957, 9.646821], [0.00052, 0.94401, 8.676023], [2.052969, 2.720741, 7.650506], [6.158465, -0.044762, 7.041031], [0.007125, 1.757474, 5.732783], [2.034965, 3.659794, 16.6349], [4.086849, 5.487244, 17.23337], [2.040774, 7.262003, 18.280021], [2.038081, 4.557705, 19.24082], [4.085966, 6.370916, 20.096471], [4.084876, 3.612937, 21.033076], [0.012155, 6.4431, 0.957441], [2.066112, 8.256327, 1.815687], [2.065404, 5.550812, 2.78144], [0.011261, 7.329256, 3.812964], [0.012985, 4.565559, 4.418177], [2.034453, 6.488562, 15.317865], [4.101462, 8.300385, 14.011056], [-0.004251, 5.533467, 13.383164], [2.049072, 7.309875, 12.378051], [2.054077, 4.613972, 11.405654], [-0.000414, 6.42078, 10.522841], [2.052248, 8.229683, 9.646316], [2.053779, 5.534584, 8.673967], [4.105513, 7.309989, 7.651347], [0.000489, 4.544814, 7.040013], [2.058376, 6.3454, 5.7322]]}, "relaxed_by_dft_angstrom": {"symbols": ["Ag", "Ag", "Ag", "Ag", "Ag", "Ag", "Ag", "Ag", "Ag", "Ag", "Ag", "Ag", "Ag", "Ag", "Ag", "Ag", "Ag", "Ag", "Ag", "Ag", "Ag", "Ag", "Ag", "Ag", "Ag", "Ag", "Ag", "Ag", "Ag", "Ag", "Ag", "Ag", "Ag", "Ag", "Ag", "Ag", "Ag", "Ag", "Ag", "Ag", "Ag", "Ag", "Ag", "Ag", "Au", "Ag", "Ag", "Ag", "Ag", "Ag", "Ag", "Ag", "Ag", "Ag", "Ag", "Ag", "Ag", "Ag", "Ag", "Ag", "Ag", "Ag", "Ag", "Ag", "Ag", "Ag", "Ag", "Ag", "Ag", "Ag", "Ag", "Ag", "Ag", "Ag", "Ag", "Ag", "Ag", "Ag", "Ag", "Ag", "Ag", "Ag", "Ag", "Ag", "Ag", "Ag", "Ag", "Ag"], "cell": [[8.2096, 0.0, 0.0], [0.0, 9.178612, 0.0], [-2.086607, -0.99435, 21.018016]], "positions": [[4.085949, 8.251955, 16.632399], [6.149895, 0.892373, 17.227429], [4.087145, 2.663391, 18.262057], [4.086557, -0.030362, 19.23859], [6.13648, 1.781483, 20.09479], [6.136612, -0.97473, 21.038097], [2.066023, 1.854785, 0.954436], [4.119686, 3.665772, 1.810846], [4.117554, 0.961268, 2.782872], [2.063221, 2.739285, 3.808902], [2.06467, -0.022966, 4.42014], [4.095313, 1.89167, 15.317564], [6.158765, 3.711354, 14.013161], [2.052712, 0.947535, 13.390205], [4.102358, 2.725067, 12.378595], [4.103745, 0.025356, 11.403265], [2.051538, 1.83329, 10.523339], [4.104493, 3.640471, 9.644549], [4.105129, 0.945002, 8.673243], [6.15937, 2.721317, 7.65053], [2.052567, -0.044551, 7.040706], [4.111146, 1.756664, 5.732436], [6.138208, 3.659549, 16.633804], [-0.017419, 5.479691, 17.247818], [6.133338, 7.262047, 18.277658], [6.133502, 4.558456, 19.241207], [-0.018875, 6.365362, 20.107916], [-0.019964, 3.614182, 21.038526], [4.120994, 6.442821, 0.957192], [6.170612, 8.255637, 1.814345], [6.170737, 5.54907, 2.782144], [4.116444, 7.328815, 3.813199], [4.11637, 4.564943, 4.417319], [6.154343, 6.490976, 15.318397], [-0.003256, 8.306424, 14.017115], [4.101537, 5.535549, 13.412383], [6.155619, 7.310066, 12.378109], [6.15289, 4.614147, 11.405744], [4.104373, 6.422362, 10.528537], [6.156671, 8.229727, 9.646228], [6.155977, 5.533494, 8.673993], [0.001616, 7.309445, 7.652755], [4.104394, 4.544315, 7.03913], [6.163396, 6.346342, 5.73291], [-0.0159, 8.235513, 16.643731], [2.025641, 0.893561, 17.227555], [-0.018037, 2.688676, 18.27703], [-0.019113, -0.026472, 19.249757], [2.03485, 1.780917, 20.093416], [2.033507, -0.974007, 21.039187], [6.171051, 1.853569, 0.955717], [0.012849, 3.666245, 1.812317], [0.012408, 0.960628, 2.78289], [6.169116, 2.739929, 3.811938], [6.168834, -0.023272, 4.419803], [-0.010637, 1.888985, 15.315147], [2.045771, 3.711524, 14.014158], [6.149002, 0.947836, 13.389309], [-0.002097, 2.718423, 12.376836], [-0.001425, 0.021481, 11.409117], [6.156462, 1.833323, 10.523374], [0.000198, 3.640957, 9.646821], [0.00052, 0.94401, 8.676023], [2.052969, 2.720741, 7.650506], [6.158465, -0.044762, 7.041031], [0.007125, 1.757474, 5.732783], [2.034965, 3.659794, 16.6349], [4.086849, 5.487244, 17.23337], [2.040774, 7.262003, 18.280021], [2.038081, 4.557705, 19.24082], [4.085966, 6.370916, 20.096471], [4.084876, 3.612937, 21.033076], [0.012155, 6.4431, 0.957441], [2.066112, 8.256327, 1.815687], [2.065404, 5.550812, 2.78144], [0.011261, 7.329256, 3.812964], [0.012985, 4.565559, 4.418177], [2.034453, 6.488562, 15.317865], [4.101462, 8.300385, 14.011056], [-0.004251, 5.533467, 13.383164], [2.049072, 7.309875, 12.378051], [2.054077, 4.613972, 11.405654], [-0.000414, 6.42078, 10.522841], [2.052248, 8.229683, 9.646316], [2.053779, 5.534584, 8.673967], [4.105513, 7.309989, 7.651347], [0.000489, 4.544814, 7.040013], [2.058376, 6.3454, 5.7322]]}}, {"cell": "Σ5(210) tilt boundary with one Au", "site": "in place of one Ag, 0.0 Å from site 5, with like sites only 2.87 Å apart, 12 neighbours at 2.77–3.01 Å and the next at 4.03", "energy_from_the_grain_eV": -0.008, "k_mesh": [4, 4, 2], "energy_eV": -674701.0467875306, "stress_GPa": [[1.3135, 0.0137, -0.0474], [0.0137, 1.199, 0.0003], [-0.0474, 0.0003, -0.096]], "total_site_moment_bohr_magnetons": 0.0, "start_made_by": "relaxation in the learned potential PET-OMat", "start_angstrom": {"symbols": ["Ag", "Ag", "Ag", "Ag", "Ag", "Ag", "Ag", "Ag", "Ag", "Ag", "Ag", "Ag", "Ag", "Ag", "Ag", "Ag", "Ag", "Au", "Ag", "Ag", "Ag", "Ag", "Ag", "Ag", "Ag", "Ag", "Ag", "Ag", "Ag", "Ag", "Ag", "Ag", "Ag", "Ag", "Ag", "Ag", "Ag", "Ag", "Ag", "Ag", "Ag", "Ag", "Ag", "Ag", "Ag", "Ag", "Ag", "Ag", "Ag", "Ag", "Ag", "Ag", "Ag", "Ag", "Ag", "Ag", "Ag", "Ag", "Ag", "Ag", "Ag", "Ag", "Ag", "Ag", "Ag", "Ag", "Ag", "Ag", "Ag", "Ag", "Ag", "Ag", "Ag", "Ag", "Ag", "Ag", "Ag", "Ag", "Ag", "Ag", "Ag", "Ag", "Ag", "Ag", "Ag", "Ag", "Ag", "Ag"], "cell": [[8.2096, 0.0, 0.0], [0.0, 9.178612, 0.0], [-2.086607, -0.99435, 21.018016]], "positions": [[4.086655, 8.255876, 16.635799], [6.138856, 0.904241, 17.240535], [4.086806, 2.683369, 18.26932], [4.086096, -0.022489, 19.24048], [6.137614, 1.78854, 20.097554], [6.137077, -0.967554, 21.03541], [2.06599, 1.860815, 0.955661], [4.118333, 3.67217, 1.813457], [4.117096, 0.964036, 2.780943], [2.063073, 2.742213, 3.812098], [2.063237, -0.02206, 4.41817], [4.095462, 1.893701, 15.316007], [6.157327, 3.700214, 14.011526], [2.047182, 0.934799, 13.397065], [4.102762, 2.706938, 12.382724], [4.103955, 0.003311, 11.40705], [2.05596, 1.824767, 10.524483], [4.104715, 3.633367, 9.646523], [4.105302, 0.937622, 8.670294], [6.158685, 2.71665, 7.649484], [2.045605, -0.046904, 7.039741], [4.111634, 1.748681, 5.725399], [6.139505, 3.668344, 16.633049], [-0.017343, 5.493801, 17.24229], [6.140022, 7.273, 18.270731], [6.138403, 4.56678, 19.239965], [-0.019013, 6.377669, 20.097512], [-0.019962, 3.621687, 21.035489], [4.118808, 6.449588, 0.955561], [6.170874, 8.260328, 1.812], [6.16964, 5.553961, 2.781757], [4.116005, 7.33234, 3.812144], [4.116654, 4.567801, 4.42132], [6.151411, 6.480509, 15.320548], [-0.002917, 8.287898, 14.010424], [4.101361, 5.526855, 13.415546], [6.153817, 7.298922, 12.37893], [6.151539, 4.605979, 11.406362], [4.104529, 6.413625, 10.525101], [6.157284, 8.22384, 9.64634], [6.156869, 5.530273, 8.673314], [0.001825, 7.300284, 7.658743], [4.10553, 4.5448, 7.039637], [6.162494, 6.344595, 5.734649], [-0.017319, 8.259057, 16.632837], [2.036385, 0.904798, 17.23961], [-0.017993, 2.682848, 18.270242], [-0.019095, -0.022505, 19.240168], [2.033353, 1.788211, 20.097039], [2.03258, -0.967398, 21.035811], [6.170613, 1.860117, 0.956199], [0.013452, 3.671906, 1.81255], [0.01229, 0.964696, 2.782334], [6.168642, 2.742524, 3.811764], [6.16956, -0.022023, 4.418423], [-0.01019, 1.889378, 15.318571], [2.047553, 3.699966, 14.012353], [6.155173, 0.93506, 13.396607], [-0.001914, 2.712351, 12.374104], [-0.001022, 0.020989, 11.403783], [6.15265, 1.824676, 10.524628], [0.000294, 3.635861, 9.647127], [0.000884, 0.943074, 8.677699], [2.054344, 2.716619, 7.648246], [6.165768, -0.04722, 7.040422], [0.006339, 1.761638, 5.735314], [2.033689, 3.668609, 16.63391], [4.087105, 5.493586, 17.24025], [2.033646, 7.273276, 18.271454], [2.033173, 4.566389, 19.239715], [4.085633, 6.377097, 20.096191], [4.084587, 3.621682, 21.034455], [0.01372, 6.449646, 0.955531], [2.065292, 8.26051, 1.811977], [2.065603, 5.554419, 2.78212], [0.011046, 7.330831, 3.813708], [0.011831, 4.568668, 4.417999], [2.037398, 6.479351, 15.320375], [4.101895, 8.292611, 14.015878], [-0.003791, 5.522471, 13.388629], [2.051532, 7.299092, 12.378608], [2.055976, 4.605804, 11.406337], [-0.000212, 6.41371, 10.526988], [2.052159, 8.223581, 9.646025], [2.053774, 5.530313, 8.672946], [4.10573, 7.317814, 7.645509], [0.000258, 4.538814, 7.04002], [2.059089, 6.343209, 5.734277]]}, "relaxed_by_dft_angstrom": {"symbols": ["Ag", "Ag", "Ag", "Ag", "Ag", "Ag", "Ag", "Ag", "Ag", "Ag", "Ag", "Ag", "Ag", "Ag", "Ag", "Ag", "Ag", "Au", "Ag", "Ag", "Ag", "Ag", "Ag", "Ag", "Ag", "Ag", "Ag", "Ag", "Ag", "Ag", "Ag", "Ag", "Ag", "Ag", "Ag", "Ag", "Ag", "Ag", "Ag", "Ag", "Ag", "Ag", "Ag", "Ag", "Ag", "Ag", "Ag", "Ag", "Ag", "Ag", "Ag", "Ag", "Ag", "Ag", "Ag", "Ag", "Ag", "Ag", "Ag", "Ag", "Ag", "Ag", "Ag", "Ag", "Ag", "Ag", "Ag", "Ag", "Ag", "Ag", "Ag", "Ag", "Ag", "Ag", "Ag", "Ag", "Ag", "Ag", "Ag", "Ag", "Ag", "Ag", "Ag", "Ag", "Ag", "Ag", "Ag", "Ag"], "cell": [[8.2096, 0.0, 0.0], [0.0, 9.178612, 0.0], [-2.086607, -0.99435, 21.018016]], "positions": [[4.087807, 8.248684, 16.633991], [6.138852, 0.894784, 17.230727], [4.086798, 2.677837, 18.266276], [4.085754, -0.02601, 19.241331], [6.137677, 1.786493, 20.094416], [6.13734, -0.968645, 21.035491], [2.066113, 1.860688, 0.957967], [4.117867, 3.673715, 1.813212], [4.117466, 0.968504, 2.783283], [2.064737, 2.753246, 3.82007], [2.063624, -0.012732, 4.420248], [4.093845, 1.877993, 15.316282], [6.156635, 3.693548, 14.017119], [2.048428, 0.927031, 13.40459], [4.102312, 2.704048, 12.384766], [4.102953, 0.003857, 11.406771], [2.053007, 1.822929, 10.526014], [4.105055, 3.633708, 9.647568], [4.105208, 0.937153, 8.668671], [6.156416, 2.723008, 7.640477], [2.044682, -0.041613, 7.035827], [4.112202, 1.764065, 5.723385], [6.140511, 3.660769, 16.632517], [-0.01693, 5.483866, 17.235272], [6.13955, 7.267365, 18.267818], [6.138042, 4.562694, 19.24063], [-0.01938, 6.375759, 20.094873], [-0.019916, 3.620572, 21.035034], [4.118965, 6.450064, 0.958367], [6.170923, 8.262671, 1.811619], [6.169722, 5.558837, 2.784914], [4.11672, 7.343289, 3.818491], [4.116661, 4.577597, 4.422022], [6.151679, 6.464991, 15.322217], [-0.002715, 8.28189, 14.01467], [4.101157, 5.519642, 13.422813], [6.153754, 7.297492, 12.380383], [6.1528, 4.605509, 11.406848], [4.103588, 6.414507, 10.526194], [6.156863, 8.224427, 9.647271], [6.156706, 5.533389, 8.670933], [0.001293, 7.306762, 7.654045], [4.105837, 4.55341, 7.033715], [6.163324, 6.364252, 5.731391], [-0.017913, 8.2509, 16.631039], [2.03663, 0.894668, 17.23138], [-0.018217, 2.677052, 18.267679], [-0.018858, -0.026013, 19.240091], [2.03315, 1.78655, 20.094456], [2.03223, -0.968336, 21.034991], [6.171073, 1.861245, 0.958459], [0.013448, 3.673659, 1.812406], [0.012383, 0.970472, 2.785316], [6.168961, 2.753008, 3.821298], [6.170222, -0.013183, 4.420458], [-0.011005, 1.874755, 15.321281], [2.047445, 3.693625, 14.017052], [6.154451, 0.927085, 13.404343], [-0.002388, 2.709748, 12.376445], [-0.002029, 0.019653, 11.402968], [6.154901, 1.822932, 10.52556], [0.000156, 3.636138, 9.647899], [0.000472, 0.946486, 8.67578], [2.055988, 2.723402, 7.640368], [6.166459, -0.041871, 7.035919], [0.007613, 1.780277, 5.734847], [2.034072, 3.660532, 16.632744], [4.087667, 5.483847, 17.230606], [2.033844, 7.267092, 18.267111], [2.033725, 4.56306, 19.24113], [4.085395, 6.375591, 20.09377], [4.084753, 3.620461, 21.035311], [0.013334, 6.449969, 0.957577], [2.065302, 8.262452, 1.812042], [2.064881, 5.559015, 2.784406], [0.01203, 7.34193, 3.820471], [0.012431, 4.577379, 4.420934], [2.035904, 6.4663, 15.321223], [4.102027, 8.285623, 14.019943], [-0.003285, 5.514391, 13.394322], [2.051063, 7.297599, 12.380742], [2.052794, 4.605637, 11.406577], [-0.000677, 6.413813, 10.525445], [2.052951, 8.224383, 9.647072], [2.053764, 5.532963, 8.670988], [4.105881, 7.324947, 7.638131], [0.000724, 4.545405, 7.037288], [2.060549, 6.364605, 5.731478]]}}, {"cell": "Σ5(210) tilt boundary with one Au", "site": "in place of one Ag, 0.1 Å from site 2, 11 neighbours at 2.81–3.00 Å and the next at 3.91", "energy_from_the_grain_eV": 0.022, "k_mesh": [4, 4, 2], "energy_eV": -674701.0170320367, "stress_GPa": [[1.3094, 0.0142, -0.0458], [0.0142, 1.2019, 0.0427], [-0.0458, 0.0427, -0.1501]], "total_site_moment_bohr_magnetons": 0.0, "start_made_by": "relaxation in the learned potential PET-OMat", "start_angstrom": {"symbols": ["Ag", "Ag", "Ag", "Ag", "Ag", "Ag", "Ag", "Ag", "Ag", "Ag", "Ag", "Ag", "Ag", "Ag", "Ag", "Ag", "Ag", "Ag", "Ag", "Ag", "Ag", "Ag", "Ag", "Ag", "Ag", "Ag", "Ag", "Ag", "Ag", "Ag", "Ag", "Ag", "Ag", "Ag", "Ag", "Ag", "Ag", "Ag", "Ag", "Ag", "Ag", "Ag", "Ag", "Ag", "Ag", "Ag", "Ag", "Ag", "Ag", "Ag", "Ag", "Ag", "Ag", "Ag", "Ag", "Ag", "Ag", "Au", "Ag", "Ag", "Ag", "Ag", "Ag", "Ag", "Ag", "Ag", "Ag", "Ag", "Ag", "Ag", "Ag", "Ag", "Ag", "Ag", "Ag", "Ag", "Ag", "Ag", "Ag", "Ag", "Ag", "Ag", "Ag", "Ag", "Ag", "Ag", "Ag", "Ag"], "cell": [[8.2096, 0.0, 0.0], [0.0, 9.178612, 0.0], [-2.086607, -0.99435, 21.018016]], "positions": [[4.088817, 8.233076, 16.639174], [6.140385, 0.882283, 17.261493], [4.086727, 2.664266, 18.268344], [4.08425, -0.038321, 19.24207], [6.138325, 1.774749, 20.101371], [6.137675, -0.980149, 21.03433], [2.067063, 1.850677, 0.955853], [4.119047, 3.66259, 1.812068], [4.116978, 0.958227, 2.783086], [2.063627, 2.737487, 3.811336], [2.064904, -0.025632, 4.420121], [4.122658, 1.877791, 15.315242], [6.153824, 3.721688, 14.012722], [2.047852, 0.943711, 13.41338], [4.097651, 2.733722, 12.376234], [4.102677, 0.032804, 11.404738], [2.051231, 1.840355, 10.530398], [4.100539, 3.650696, 9.647021], [4.103945, 0.951105, 8.674635], [6.158136, 2.727202, 7.654839], [2.052975, -0.039872, 7.04249], [4.111017, 1.759209, 5.732707], [6.140083, 3.654534, 16.638832], [-0.007005, 5.472152, 17.23893], [6.13953, 7.249013, 18.272972], [6.138642, 4.550613, 19.243356], [-0.017879, 6.362881, 20.097788], [-0.018384, 3.608861, 21.034424], [4.119092, 6.438869, 0.953779], [6.171534, 8.251507, 1.812178], [6.170086, 5.546793, 2.780908], [4.11633, 7.326684, 3.80952], [4.117586, 4.563869, 4.418322], [6.147321, 6.450245, 15.329362], [-0.037785, 8.314923, 14.018202], [4.098953, 5.546326, 13.402306], [6.154497, 7.313892, 12.36703], [6.155098, 4.631302, 11.402439], [4.096252, 6.432553, 10.52752], [6.156457, 8.231704, 9.63736], [6.15697, 5.539597, 8.672615], [0.001682, 7.315887, 7.64935], [4.103164, 4.549422, 7.03989], [6.162892, 6.348538, 5.731865], [-0.018353, 8.232735, 16.640069], [2.035765, 0.883547, 17.223702], [-0.01699, 2.664169, 18.269377], [-0.015872, -0.03851, 19.242533], [2.034031, 1.773703, 20.094393], [2.033357, -0.979473, 21.038689], [6.171355, 1.849445, 0.957015], [0.014047, 3.663448, 1.813431], [0.01378, 0.957632, 2.781689], [6.16923, 2.737452, 3.811099], [6.169844, -0.026087, 4.416759], [-0.03845, 1.876384, 15.316007], [2.049502, 3.713047, 14.014649], [6.153431, 0.969682, 13.349477], [0.002291, 2.734032, 12.376424], [-0.001546, 0.032765, 11.405281], [6.155983, 1.845957, 10.512962], [0.002869, 3.650688, 9.64768], [0.000761, 0.951204, 8.674626], [2.052914, 2.72619, 7.651954], [6.156948, -0.03717, 7.03764], [0.006167, 1.759241, 5.732642], [2.034593, 3.637756, 16.630268], [4.078212, 5.472312, 17.237259], [2.035606, 7.257374, 18.276129], [2.03385, 4.548772, 19.236158], [4.085341, 6.362041, 20.097631], [4.084282, 3.608157, 21.034349], [0.014551, 6.439263, 0.955509], [2.065837, 8.252557, 1.812865], [2.065924, 5.546757, 2.780892], [0.012, 7.326691, 3.810386], [0.012319, 4.564453, 4.418264], [2.041682, 6.503242, 15.312368], [4.136115, 8.316089, 14.018011], [-0.002609, 5.545998, 13.40095], [2.049822, 7.32885, 12.399271], [2.051031, 4.624164, 11.411621], [0.005998, 6.432611, 10.528209], [2.051358, 8.240696, 9.654065], [2.052368, 5.543304, 8.674539], [4.1048, 7.315309, 7.64997], [0.000413, 4.549586, 7.039884], [2.058264, 6.3474, 5.730551]]}, "relaxed_by_dft_angstrom": {"symbols": ["Ag", "Ag", "Ag", "Ag", "Ag", "Ag", "Ag", "Ag", "Ag", "Ag", "Ag", "Ag", "Ag", "Ag", "Ag", "Ag", "Ag", "Ag", "Ag", "Ag", "Ag", "Ag", "Ag", "Ag", "Ag", "Ag", "Ag", "Ag", "Ag", "Ag", "Ag", "Ag", "Ag", "Ag", "Ag", "Ag", "Ag", "Ag", "Ag", "Ag", "Ag", "Ag", "Ag", "Ag", "Ag", "Ag", "Ag", "Ag", "Ag", "Ag", "Ag", "Ag", "Ag", "Ag", "Ag", "Ag", "Ag", "Au", "Ag", "Ag", "Ag", "Ag", "Ag", "Ag", "Ag", "Ag", "Ag", "Ag", "Ag", "Ag", "Ag", "Ag", "Ag", "Ag", "Ag", "Ag", "Ag", "Ag", "Ag", "Ag", "Ag", "Ag", "Ag", "Ag", "Ag", "Ag", "Ag", "Ag"], "cell": [[8.2096, 0.0, 0.0], [0.0, 9.178612, 0.0], [-2.086607, -0.99435, 21.018016]], "positions": [[4.088817, 8.233076, 16.639174], [6.140385, 0.882283, 17.261493], [4.086727, 2.664266, 18.268344], [4.08425, -0.038321, 19.24207], [6.138325, 1.774749, 20.101371], [6.137675, -0.980149, 21.03433], [2.067063, 1.850677, 0.955853], [4.119047, 3.66259, 1.812068], [4.116978, 0.958227, 2.783086], [2.063627, 2.737487, 3.811336], [2.064904, -0.025632, 4.420121], [4.122658, 1.877791, 15.315242], [6.153824, 3.721688, 14.012722], [2.047852, 0.943711, 13.41338], [4.097651, 2.733722, 12.376234], [4.102677, 0.032804, 11.404738], [2.051231, 1.840355, 10.530398], [4.100539, 3.650696, 9.647021], [4.103945, 0.951105, 8.674635], [6.158136, 2.727202, 7.654839], [2.052975, -0.039872, 7.04249], [4.111017, 1.759209, 5.732707], [6.140083, 3.654534, 16.638832], [-0.007005, 5.472152, 17.23893], [6.13953, 7.249013, 18.272972], [6.138642, 4.550613, 19.243356], [-0.017879, 6.362881, 20.097788], [-0.018384, 3.608861, 21.034424], [4.119092, 6.438869, 0.953779], [6.171534, 8.251507, 1.812178], [6.170086, 5.546793, 2.780908], [4.11633, 7.326684, 3.80952], [4.117586, 4.563869, 4.418322], [6.147321, 6.450245, 15.329362], [-0.037785, 8.314923, 14.018202], [4.098953, 5.546326, 13.402306], [6.154497, 7.313892, 12.36703], [6.155098, 4.631302, 11.402439], [4.096252, 6.432553, 10.52752], [6.156457, 8.231704, 9.63736], [6.15697, 5.539597, 8.672615], [0.001682, 7.315887, 7.64935], [4.103164, 4.549422, 7.03989], [6.162892, 6.348538, 5.731865], [-0.018353, 8.232735, 16.640069], [2.035765, 0.883547, 17.223702], [-0.01699, 2.664169, 18.269377], [-0.015872, -0.03851, 19.242533], [2.034031, 1.773703, 20.094393], [2.033357, -0.979473, 21.038689], [6.171355, 1.849445, 0.957015], [0.014047, 3.663448, 1.813431], [0.01378, 0.957632, 2.781689], [6.16923, 2.737452, 3.811099], [6.169844, -0.026087, 4.416759], [-0.03845, 1.876384, 15.316007], [2.049502, 3.713047, 14.014649], [6.153431, 0.969682, 13.349477], [0.002291, 2.734032, 12.376424], [-0.001546, 0.032765, 11.405281], [6.155983, 1.845957, 10.512962], [0.002869, 3.650688, 9.64768], [0.000761, 0.951204, 8.674626], [2.052914, 2.72619, 7.651954], [6.156948, -0.03717, 7.03764], [0.006167, 1.759241, 5.732642], [2.034593, 3.637756, 16.630268], [4.078212, 5.472312, 17.237259], [2.035606, 7.257374, 18.276129], [2.03385, 4.548772, 19.236158], [4.085341, 6.362041, 20.097631], [4.084282, 3.608157, 21.034349], [0.014551, 6.439263, 0.955509], [2.065837, 8.252557, 1.812865], [2.065924, 5.546757, 2.780892], [0.012, 7.326691, 3.810386], [0.012319, 4.564453, 4.418264], [2.041682, 6.503242, 15.312368], [4.136115, 8.316089, 14.018011], [-0.002609, 5.545998, 13.40095], [2.049822, 7.32885, 12.399271], [2.051031, 4.624164, 11.411621], [0.005998, 6.432611, 10.528209], [2.051358, 8.240696, 9.654065], [2.052368, 5.543304, 8.674539], [4.1048, 7.315309, 7.64997], [0.000413, 4.549586, 7.039884], [2.058264, 6.3474, 5.730551]]}}, {"cell": "Σ5(210) tilt boundary with one Au", "site": "interstitial, 10 neighbours at 2.63–3.06 Å and the next at 3.54", "energy_from_the_grain_eV": 0.122, "k_mesh": [4, 4, 2], "energy_eV": -682304.788228373, "stress_GPa": [[0.253, 0.019, -0.0394], [0.019, -0.0141, 0.0793], [-0.0394, 0.0793, -1.3428]], "total_site_moment_bohr_magnetons": 0.0, "start_made_by": "relaxation in the learned potential PET-OMat", "start_angstrom": {"symbols": ["Ag", "Ag", "Ag", "Ag", "Ag", "Ag", "Ag", "Ag", "Ag", "Ag", "Ag", "Ag", "Ag", "Ag", "Ag", "Ag", "Ag", "Ag", "Ag", "Ag", "Ag", "Ag", "Ag", "Ag", "Ag", "Ag", "Ag", "Ag", "Ag", "Ag", "Ag", "Ag", "Ag", "Ag", "Ag", "Ag", "Ag", "Ag", "Ag", "Ag", "Ag", "Ag", "Ag", "Ag", "Ag", "Ag", "Ag", "Ag", "Ag", "Ag", "Ag", "Ag", "Ag", "Ag", "Ag", "Ag", "Ag", "Ag", "Ag", "Ag", "Ag", "Ag", "Ag", "Ag", "Ag", "Ag", "Ag", "Ag", "Ag", "Ag", "Ag", "Ag", "Ag", "Ag", "Ag", "Ag", "Ag", "Ag", "Ag", "Ag", "Ag", "Ag", "Ag", "Ag", "Ag", "Ag", "Ag", "Ag", "Au"], "cell": [[8.2096, 0.0, 0.0], [0.0, 9.178612, 0.0], [-2.086607, -0.99435, 21.018016]], "positions": [[4.184713, 8.095291, 16.695147], [6.143754, 0.812773, 17.292796], [4.117124, 2.592891, 18.335848], [4.121405, -0.13278, 19.313448], [6.140999, 1.695764, 20.15752], [6.142888, -1.05854, 21.097318], [2.065477, 1.793234, 1.004958], [4.121674, 3.618436, 1.860288], [4.114812, 0.914257, 2.793301], [2.067063, 2.702952, 3.834256], [2.07213, -0.064455, 4.435942], [4.094283, 1.860873, 15.290451], [6.154879, 3.816421, 14.008238], [2.05049, 1.130143, 12.977524], [4.119827, 2.876529, 12.287481], [4.14415, 0.111042, 11.360632], [2.052309, 1.978362, 10.357699], [4.101639, 3.761103, 9.591094], [4.114826, 1.050261, 8.625132], [6.158667, 2.831688, 7.575533], [2.052427, 0.048257, 7.05096], [4.114884, 1.772201, 5.709635], [6.145595, 3.52796, 16.623442], [-0.025135, 5.338638, 17.311506], [6.146126, 7.144062, 18.360833], [6.143383, 4.449713, 19.270634], [-0.003519, 6.275244, 20.132256], [-0.019696, 3.549352, 21.083101], [4.121587, 6.375185, 0.974121], [6.164779, 8.193362, 1.821628], [6.173488, 5.511811, 2.806622], [4.117227, 7.29072, 3.814911], [4.119546, 4.533419, 4.430974], [6.148497, 6.353351, 15.388301], [-0.334555, 8.347377, 14.004088], [4.086688, 5.608073, 13.373875], [6.152618, 7.31035, 12.209569], [6.156205, 4.679845, 11.357417], [4.060976, 6.515465, 10.502045], [6.157235, 8.321911, 9.583002], [6.160163, 5.642221, 8.66464], [0.004776, 7.417415, 7.632933], [4.114874, 4.673012, 7.027824], [6.16637, 6.393064, 5.729113], [-0.102531, 8.099847, 16.6922], [2.037323, 0.833466, 17.59811], [-0.039486, 2.593966, 18.336843], [-0.047081, -0.132109, 19.31226], [2.038067, 1.721073, 20.215237], [2.034378, -1.046379, 21.05632], [6.178829, 1.790519, 1.007986], [0.017087, 3.612565, 1.841583], [0.022071, 0.913322, 2.808039], [6.170975, 2.705523, 3.827349], [6.167922, -0.062024, 4.402093], [-0.004822, 1.859945, 15.289175], [2.049824, 3.717715, 14.005959], [6.153657, 1.160173, 13.241846], [-0.018571, 2.876273, 12.286558], [-0.041867, 0.110852, 11.360918], [6.15689, 1.94437, 10.423378], [0.003963, 3.762101, 9.587935], [-0.008046, 1.051016, 8.626184], [2.056041, 2.836315, 7.5449], [6.159793, 0.054933, 7.006137], [0.005525, 1.773165, 5.712173], [2.038651, 3.497582, 16.651579], [4.105819, 5.335975, 17.31328], [2.038144, 7.162112, 18.293959], [2.037699, 4.452597, 19.259537], [4.078985, 6.274168, 20.12745], [4.092739, 3.550274, 21.083612], [0.018593, 6.379008, 0.979134], [2.078366, 8.196985, 1.836834], [2.068903, 5.509133, 2.803783], [0.016013, 7.29507, 3.812925], [0.016304, 4.530941, 4.41879], [2.046416, 6.147278, 15.434211], [4.430191, 8.349475, 14.00751], [0.011573, 5.607429, 13.374309], [2.050524, 7.45329, 12.501809], [2.05089, 4.733606, 11.411651], [0.041894, 6.515865, 10.505447], [2.051354, 8.340666, 9.671741], [2.051319, 5.640417, 8.648658], [4.103652, 7.419745, 7.631078], [-0.006859, 4.668377, 7.018547], [2.058376, 6.380487, 5.726754], [2.045431, -0.287598, 15.192834]]}, "relaxed_by_dft_angstrom": {"symbols": ["Ag", "Ag", "Ag", "Ag", "Ag", "Ag", "Ag", "Ag", "Ag", "Ag", "Ag", "Ag", "Ag", "Ag", "Ag", "Ag", "Ag", "Ag", "Ag", "Ag", "Ag", "Ag", "Ag", "Ag", "Ag", "Ag", "Ag", "Ag", "Ag", "Ag", "Ag", "Ag", "Ag", "Ag", "Ag", "Ag", "Ag", "Ag", "Ag", "Ag", "Ag", "Ag", "Ag", "Ag", "Ag", "Ag", "Ag", "Ag", "Ag", "Ag", "Ag", "Ag", "Ag", "Ag", "Ag", "Ag", "Ag", "Ag", "Ag", "Ag", "Ag", "Ag", "Ag", "Ag", "Ag", "Ag", "Ag", "Ag", "Ag", "Ag", "Ag", "Ag", "Ag", "Ag", "Ag", "Ag", "Ag", "Ag", "Ag", "Ag", "Ag", "Ag", "Ag", "Ag", "Ag", "Ag", "Ag", "Ag", "Au"], "cell": [[8.2096, 0.0, 0.0], [0.0, 9.178612, 0.0], [-2.086607, -0.99435, 21.018016]], "positions": [[4.194771, 8.086255, 16.691487], [6.1437, 0.808975, 17.294076], [4.116505, 2.589972, 18.335262], [4.123314, -0.134568, 19.310344], [6.140998, 1.697129, 20.158418], [6.142848, -1.05662, 21.09911], [2.065954, 1.79352, 1.009503], [4.121932, 3.618507, 1.863636], [4.116215, 0.91529, 2.800849], [2.068675, 2.708017, 3.843367], [2.070954, -0.063945, 4.437038], [4.112603, 1.857728, 15.286484], [6.15675, 3.804368, 14.013519], [2.054081, 1.124878, 12.978165], [4.119453, 2.875056, 12.287395], [4.142571, 0.109328, 11.353689], [2.051979, 1.974772, 10.356548], [4.099193, 3.761136, 9.590585], [4.113602, 1.059279, 8.620161], [6.159559, 2.845824, 7.565597], [2.053702, 0.059915, 7.044846], [4.116326, 1.787962, 5.710782], [6.143691, 3.527241, 16.62713], [-0.022078, 5.330715, 17.303222], [6.144645, 7.135784, 18.364761], [6.14304, 4.449644, 19.276443], [-9.5e-05, 6.275822, 20.131497], [-0.018097, 3.548806, 21.085915], [4.12176, 6.374717, 0.979661], [6.164928, 8.193519, 1.823768], [6.17392, 5.51112, 2.812796], [4.117597, 7.29629, 3.82173], [4.119908, 4.536842, 4.436159], [6.148056, 6.330441, 15.383149], [-0.343167, 8.3388, 14.008482], [4.086157, 5.60069, 13.379131], [6.153108, 7.308858, 12.205636], [6.156576, 4.677199, 11.356766], [4.060546, 6.514121, 10.499004], [6.157265, 8.324363, 9.582], [6.159477, 5.647192, 8.664195], [0.003723, 7.431687, 7.62265], [4.114192, 4.684373, 7.0265], [6.166793, 6.407047, 5.729379], [-0.11187, 8.090174, 16.692796], [2.03694, 0.826874, 17.606771], [-0.040636, 2.591039, 18.336294], [-0.048478, -0.133276, 19.311128], [2.037437, 1.72248, 20.217931], [2.03535, -1.044694, 21.057482], [6.178556, 1.791102, 1.01116], [0.016492, 3.612298, 1.843214], [0.02179, 0.9158, 2.813922], [6.170975, 2.709425, 3.83884], [6.170588, -0.063763, 4.409012], [-0.026826, 1.854409, 15.291397], [2.04992, 3.70889, 14.009277], [6.154298, 1.150026, 13.230189], [-0.016272, 2.87304, 12.287072], [-0.039591, 0.108325, 11.357901], [6.157602, 1.945597, 10.418607], [0.006185, 3.761751, 9.586842], [-0.006975, 1.057627, 8.621686], [2.054295, 2.850388, 7.53403], [6.158343, 0.0687, 7.006504], [0.005162, 1.784202, 5.709748], [2.039484, 3.48419, 16.649499], [4.100394, 5.328958, 17.304976], [2.039192, 7.159402, 18.28935], [2.036946, 4.451669, 19.260479], [4.075329, 6.273959, 20.128461], [4.090804, 3.549142, 21.086704], [0.018379, 6.379723, 0.981984], [2.078893, 8.196615, 1.835436], [2.068501, 5.5098, 2.810856], [0.017602, 7.298373, 3.818052], [0.016476, 4.531559, 4.425465], [2.04205, 6.13016, 15.430145], [4.435496, 8.342307, 14.006681], [0.013562, 5.600179, 13.375051], [2.049962, 7.450191, 12.495352], [2.051291, 4.730535, 11.407968], [0.042165, 6.515124, 10.499799], [2.052184, 8.339626, 9.665604], [2.051672, 5.645044, 8.646885], [4.104402, 7.431198, 7.619814], [-0.006541, 4.684162, 7.018321], [2.059141, 6.399674, 5.730178], [2.044267, -0.29229, 15.196953]]}}, {"cell": "clean Σ9(221) tilt boundary", "dft_version": "0.2.0", "k_mesh": [4, 4, 2], "energy_eV": -729973.9654584253, "stress_GPa": [[0.9094, 0.0, -0.0], [0.0, -0.1898, 0.0012], [-0.0, 0.0012, -0.1653]], "total_site_moment_bohr_magnetons": 0.0, "start_made_by": "relaxation in the learned potential PET-OMat", "start_angstrom": {"symbols": ["Ag", "Ag", "Ag", "Ag", "Ag", "Ag", "Ag", "Ag", "Ag", "Ag", "Ag", "Ag", "Ag", "Ag", "Ag", "Ag", "Ag", "Ag", "Ag", "Ag", "Ag", "Ag", "Ag", "Ag", "Ag", "Ag", "Ag", "Ag", "Ag", "Ag", "Ag", "Ag", "Ag", "Ag", "Ag", "Ag", "Ag", "Ag", "Ag", "Ag", "Ag", "Ag", "Ag", "Ag", "Ag", "Ag", "Ag", "Ag", "Ag", "Ag", "Ag", "Ag", "Ag", "Ag", "Ag", "Ag", "Ag", "Ag", "Ag", "Ag", "Ag", "Ag", "Ag", "Ag", "Ag", "Ag", "Ag", "Ag", "Ag", "Ag", "Ag", "Ag", "Ag", "Ag", "Ag", "Ag", "Ag", "Ag", "Ag", "Ag", "Ag", "Ag", "Ag", "Ag", "Ag", "Ag", "Ag", "Ag", "Ag", "Ag", "Ag", "Ag", "Ag", "Ag", "Ag", "Ag"], "cell": [[8.707596, 0.0, -0.0], [-0.0, 8.707596, -0.0], [0.0, -0.87076, 22.539511]], "positions": [[0.721107, 5.164327, 16.982692], [2.172373, 0.85327, 18.207372], [0.721107, 3.188183, 18.85959], [2.172373, 5.669962, 19.395938], [0.721107, -0.659623, 20.12996], [2.172373, 1.745143, 20.911504], [0.721107, 4.210205, 21.51801], [2.172373, 6.636723, 22.15543], [0.721107, 1.18628, 0.41057], [2.172373, 3.612797, 1.04799], [0.721107, 6.07786, 1.654497], [2.172373, 8.482626, 2.43604], [0.721107, 2.153041, 3.170062], [2.172373, 4.634819, 3.706411], [0.721107, 6.969732, 4.358628], [2.172373, 2.658675, 5.583309], [2.172373, 7.520952, 16.382705], [0.721107, 1.277627, 15.784224], [2.172373, 3.648886, 15.05628], [0.721107, 6.07953, 14.312937], [2.172373, -0.187838, 13.683051], [0.721107, 2.218915, 13.018023], [2.172373, 4.634779, 12.289835], [0.721107, 7.057175, 11.613167], [2.172373, 0.765828, 10.952833], [0.721107, 3.188224, 10.276165], [2.172373, 5.604088, 9.547977], [0.721107, 8.010841, 8.882949], [2.172373, 1.743473, 8.253064], [0.721107, 4.174116, 7.50972], [2.172373, 6.545376, 6.781776], [0.721107, 0.302051, 6.183296], [3.623639, 5.164327, 16.982692], [5.074905, 0.85327, 18.207372], [3.623639, 3.188183, 18.85959], [5.074905, 5.669962, 19.395938], [3.623639, -0.659623, 20.12996], [5.074905, 1.745143, 20.911504], [3.623639, 4.210205, 21.51801], [5.074905, 6.636723, 22.15543], [3.623639, 1.18628, 0.41057], [5.074905, 3.612797, 1.04799], [3.623639, 6.07786, 1.654497], [5.074905, 8.482626, 2.43604], [3.623639, 2.153041, 3.170062], [5.074905, 4.634819, 3.706411], [3.623639, 6.969732, 4.358628], [5.074905, 2.658675, 5.583309], [5.074905, 7.520952, 16.382705], [3.623639, 1.277627, 15.784224], [5.074905, 3.648886, 15.05628], [3.623639, 6.07953, 14.312937], [5.074905, -0.187838, 13.683051], [3.623639, 2.218915, 13.018023], [5.074905, 4.634779, 12.289835], [3.623639, 7.057175, 11.613167], [5.074905, 0.765828, 10.952833], [3.623639, 3.188224, 10.276165], [5.074905, 5.604088, 9.547977], [3.623639, 8.010841, 8.882949], [5.074905, 1.743473, 8.253064], [3.623639, 4.174116, 7.50972], [5.074905, 6.545376, 6.781776], [3.623639, 0.302051, 6.183296], [6.526171, 5.164327, 16.982692], [7.977437, 0.85327, 18.207372], [6.526171, 3.188183, 18.85959], [7.977437, 5.669962, 19.395938], [6.526171, -0.659623, 20.12996], [7.977437, 1.745143, 20.911504], [6.526171, 4.210205, 21.51801], [7.977437, 6.636723, 22.15543], [6.526171, 1.18628, 0.41057], [7.977437, 3.612797, 1.04799], [6.526171, 6.07786, 1.654497], [7.977437, 8.482626, 2.43604], [6.526171, 2.153041, 3.170062], [7.977437, 4.634819, 3.706411], [6.526171, 6.969732, 4.358628], [7.977437, 2.658675, 5.583309], [7.977437, 7.520952, 16.382705], [6.526171, 1.277627, 15.784224], [7.977437, 3.648886, 15.05628], [6.526171, 6.07953, 14.312937], [7.977437, -0.187838, 13.683051], [6.526171, 2.218915, 13.018023], [7.977437, 4.634779, 12.289835], [6.526171, 7.057175, 11.613167], [7.977437, 0.765828, 10.952833], [6.526171, 3.188224, 10.276165], [7.977437, 5.604088, 9.547977], [6.526171, 8.010841, 8.882949], [7.977437, 1.743473, 8.253064], [6.526171, 4.174116, 7.50972], [7.977437, 6.545376, 6.781776], [6.526171, 0.302051, 6.183296]]}, "relaxed_by_dft_angstrom": {"symbols": ["Ag", "Ag", "Ag", "Ag", "Ag", "Ag", "Ag", "Ag", "Ag", "Ag", "Ag", "Ag", "Ag", "Ag", "Ag", "Ag", "Ag", "Ag", "Ag", "Ag", "Ag", "Ag", "Ag", "Ag", "Ag", "Ag", "Ag", "Ag", "Ag", "Ag", "Ag", "Ag", "Ag", "Ag", "Ag", "Ag", "Ag", "Ag", "Ag", "Ag", "Ag", "Ag", "Ag", "Ag", "Ag", "Ag", "Ag", "Ag", "Ag", "Ag", "Ag", "Ag", "Ag", "Ag", "Ag", "Ag", "Ag", "Ag", "Ag", "Ag", "Ag", "Ag", "Ag", "Ag", "Ag", "Ag", "Ag", "Ag", "Ag", "Ag", "Ag", "Ag", "Ag", "Ag", "Ag", "Ag", "Ag", "Ag", "Ag", "Ag", "Ag", "Ag", "Ag", "Ag", "Ag", "Ag", "Ag", "Ag", "Ag", "Ag", "Ag", "Ag", "Ag", "Ag", "Ag", "Ag"], "cell": [[8.707596, 0.0, 0.0], [0.0, 8.707596, 0.0], [0.0, -0.87076, 22.539511]], "positions": [[0.721107, 5.164327, 16.982692], [2.172373, 0.85327, 18.207372], [0.721107, 3.188183, 18.85959], [2.172373, 5.669962, 19.395938], [0.721107, -0.659623, 20.12996], [2.172373, 1.745143, 20.911504], [0.721107, 4.210205, 21.51801], [2.172373, 6.636723, 22.15543], [0.721107, 1.18628, 0.41057], [2.172373, 3.612797, 1.04799], [0.721107, 6.07786, 1.654497], [2.172373, 8.482626, 2.43604], [0.721107, 2.153041, 3.170062], [2.172373, 4.634819, 3.706411], [0.721107, 6.969732, 4.358628], [2.172373, 2.658675, 5.583309], [2.172373, 7.520952, 16.382705], [0.721107, 1.277627, 15.784224], [2.172373, 3.648886, 15.05628], [0.721107, 6.07953, 14.312937], [2.172373, -0.187838, 13.683051], [0.721107, 2.218915, 13.018023], [2.172373, 4.634779, 12.289835], [0.721107, 7.057175, 11.613167], [2.172373, 0.765828, 10.952833], [0.721107, 3.188224, 10.276165], [2.172373, 5.604088, 9.547977], [0.721107, 8.010841, 8.882949], [2.172373, 1.743473, 8.253064], [0.721107, 4.174116, 7.50972], [2.172373, 6.545376, 6.781776], [0.721107, 0.302051, 6.183296], [3.623639, 5.164327, 16.982692], [5.074905, 0.85327, 18.207372], [3.623639, 3.188183, 18.85959], [5.074905, 5.669962, 19.395938], [3.623639, -0.659623, 20.12996], [5.074905, 1.745143, 20.911504], [3.623639, 4.210205, 21.51801], [5.074905, 6.636723, 22.15543], [3.623639, 1.18628, 0.41057], [5.074905, 3.612797, 1.04799], [3.623639, 6.07786, 1.654497], [5.074905, 8.482626, 2.43604], [3.623639, 2.153041, 3.170062], [5.074905, 4.634819, 3.706411], [3.623639, 6.969732, 4.358628], [5.074905, 2.658675, 5.583309], [5.074905, 7.520952, 16.382705], [3.623639, 1.277627, 15.784224], [5.074905, 3.648886, 15.05628], [3.623639, 6.07953, 14.312937], [5.074905, -0.187838, 13.683051], [3.623639, 2.218915, 13.018023], [5.074905, 4.634779, 12.289835], [3.623639, 7.057175, 11.613167], [5.074905, 0.765828, 10.952833], [3.623639, 3.188224, 10.276165], [5.074905, 5.604088, 9.547977], [3.623639, 8.010841, 8.882949], [5.074905, 1.743473, 8.253064], [3.623639, 4.174116, 7.50972], [5.074905, 6.545376, 6.781776], [3.623639, 0.302051, 6.183296], [6.526171, 5.164327, 16.982692], [7.977437, 0.85327, 18.207372], [6.526171, 3.188183, 18.85959], [7.977437, 5.669962, 19.395938], [6.526171, -0.659623, 20.12996], [7.977437, 1.745143, 20.911504], [6.526171, 4.210205, 21.51801], [7.977437, 6.636723, 22.15543], [6.526171, 1.18628, 0.41057], [7.977437, 3.612797, 1.04799], [6.526171, 6.07786, 1.654497], [7.977437, 8.482626, 2.43604], [6.526171, 2.153041, 3.170062], [7.977437, 4.634819, 3.706411], [6.526171, 6.969732, 4.358628], [7.977437, 2.658675, 5.583309], [7.977437, 7.520952, 16.382705], [6.526171, 1.277627, 15.784224], [7.977437, 3.648886, 15.05628], [6.526171, 6.07953, 14.312937], [7.977437, -0.187838, 13.683051], [6.526171, 2.218915, 13.018023], [7.977437, 4.634779, 12.289835], [6.526171, 7.057175, 11.613167], [7.977437, 0.765828, 10.952833], [6.526171, 3.188224, 10.276165], [7.977437, 5.604088, 9.547977], [6.526171, 8.010841, 8.882949], [7.977437, 1.743473, 8.253064], [6.526171, 4.174116, 7.50972], [7.977437, 6.545376, 6.781776], [6.526171, 0.302051, 6.183296]]}}, {"cell": "Σ9(221) tilt boundary with one Au", "site": "in place of one Ag, 0.0 Å from site 1, with like sites only 2.90 Å apart, 10 neighbours at 2.73–2.91 Å and the next at 4.00", "energy_from_the_grain_eV": -0.073, "k_mesh": [4, 4, 2], "energy_eV": -735533.840995789, "stress_GPa": [[0.8934, -0.0, -0.0], [-0.0, -0.2206, 0.0007], [-0.0, 0.0007, -0.1636]], "total_site_moment_bohr_magnetons": 0.0, "start_made_by": "relaxation in the learned potential PET-OMat", "start_angstrom": {"symbols": ["Ag", "Ag", "Ag", "Ag", "Ag", "Ag", "Ag", "Ag", "Ag", "Ag", "Ag", "Ag", "Ag", "Ag", "Ag", "Ag", "Ag", "Ag", "Ag", "Ag", "Ag", "Ag", "Ag", "Ag", "Ag", "Ag", "Ag", "Ag", "Ag", "Ag", "Ag", "Ag", "Ag", "Ag", "Ag", "Ag", "Ag", "Ag", "Ag", "Ag", "Ag", "Ag", "Ag", "Ag", "Ag", "Ag", "Ag", "Ag", "Ag", "Ag", "Ag", "Ag", "Ag", "Ag", "Ag", "Ag", "Ag", "Ag", "Ag", "Ag", "Ag", "Ag", "Ag", "Ag", "Ag", "Ag", "Ag", "Ag", "Ag", "Ag", "Ag", "Ag", "Ag", "Ag", "Ag", "Ag", "Ag", "Ag", "Au", "Ag", "Ag", "Ag", "Ag", "Ag", "Ag", "Ag", "Ag", "Ag", "Ag", "Ag", "Ag", "Ag", "Ag", "Ag", "Ag", "Ag"], "cell": [[8.707596, 0.0, 0.0], [0.0, 8.707596, 0.0], [0.0, -0.87076, 22.539511]], "positions": [[0.72121, 5.163982, 16.986269], [2.173317, 0.861605, 18.21042], [0.72308, 3.193996, 18.868652], [2.173317, 5.678404, 19.3963], [0.720759, -0.652214, 20.132978], [2.173317, 1.747326, 20.919889], [0.722558, 4.217463, 21.520824], [2.173317, 6.646173, 22.15492], [0.719209, 1.190482, 0.421397], [2.173317, 3.617753, 1.051893], [0.726102, 6.086508, 1.653502], [2.173317, 8.492382, 2.441731], [0.721358, 2.163673, 3.177419], [2.173317, 4.643943, 3.708144], [0.725592, 6.980001, 4.362548], [2.173317, 2.670571, 5.589892], [2.173317, 7.521785, 16.39216], [0.722178, 1.277451, 15.786595], [2.173317, 3.650056, 15.060027], [0.722373, 6.080779, 14.31865], [2.173317, -0.187691, 13.688355], [0.722106, 2.218954, 13.021521], [2.173317, 4.635276, 12.294485], [0.721861, 7.05793, 11.617639], [2.173317, 0.764161, 10.955606], [0.720323, 3.188012, 10.281019], [2.173317, 5.605492, 9.555332], [0.720638, 8.009269, 8.883668], [2.173317, 1.746414, 8.25985], [0.721688, 4.175793, 7.519618], [2.173317, 6.546082, 6.786454], [0.727409, 0.309922, 6.190413], [3.625425, 5.163982, 16.986269], [5.076331, 0.862974, 18.210289], [3.623554, 3.193996, 18.868652], [5.075914, 5.677115, 19.40067], [3.625875, -0.652214, 20.132978], [5.075706, 1.750644, 20.918815], [3.624077, 4.217463, 21.520824], [5.075799, 6.645611, 22.161832], [3.627425, 1.190482, 0.421397], [5.074226, 3.622511, 1.053643], [3.620532, 6.086508, 1.653502], [5.077568, 8.492688, 2.450678], [3.625276, 2.163673, 3.177419], [5.071336, 4.641151, 3.714972], [3.621043, 6.980001, 4.362548], [5.075226, 2.664554, 5.590887], [5.075866, 7.522612, 16.390893], [3.624457, 1.277451, 15.786595], [5.076092, 3.64948, 15.059065], [3.624262, 6.080779, 14.31865], [5.075827, -0.18833, 13.687628], [3.624529, 2.218954, 13.021521], [5.075789, 4.636547, 12.294032], [3.624773, 7.05793, 11.617639], [5.075819, 0.765205, 10.956212], [3.626311, 3.188012, 10.281019], [5.076223, 5.607311, 9.551553], [3.625997, 8.009269, 8.883668], [5.077986, 1.739665, 8.255404], [3.624946, 4.175793, 7.519618], [5.076998, 6.540691, 6.780961], [3.619225, 0.309922, 6.190413], [6.527115, 5.16461, 16.987397], [7.977899, 0.862974, 18.210289], [6.527115, 3.195424, 18.870876], [7.978317, 5.677115, 19.40067], [6.527115, -0.651774, 20.13369], [7.978525, 1.750644, 20.918815], [6.527115, 4.218547, 21.525943], [7.978431, 6.645611, 22.161832], [6.527115, 1.194499, 0.418528], [7.980005, 3.622511, 1.053643], [6.527115, 6.08422, 1.655217], [7.976662, 8.492688, 2.450678], [6.527115, 2.172487, 3.172912], [7.982895, 4.641151, 3.714972], [6.527115, 6.966093, 4.361438], [7.979005, 2.664554, 5.590887], [7.978364, 7.522612, 16.390893], [6.527115, 1.276756, 15.785883], [7.978139, 3.64948, 15.059065], [6.527115, 6.081344, 14.31901], [7.978403, -0.18833, 13.687628], [6.527115, 2.218546, 13.021485], [7.978441, 4.636547, 12.294032], [6.527115, 7.058169, 11.616937], [7.978411, 0.765205, 10.956212], [6.527115, 3.1882, 10.282388], [7.978007, 5.607311, 9.551553], [6.527115, 8.011821, 8.883102], [7.976244, 1.739665, 8.255404], [6.527115, 4.169434, 7.523926], [7.977232, 6.540691, 6.780961], [6.527115, 0.305219, 6.172105]]}, "relaxed_by_dft_angstrom": {"symbols": ["Ag", "Ag", "Ag", "Ag", "Ag", "Ag", "Ag", "Ag", "Ag", "Ag", "Ag", "Ag", "Ag", "Ag", "Ag", "Ag", "Ag", "Ag", "Ag", "Ag", "Ag", "Ag", "Ag", "Ag", "Ag", "Ag", "Ag", "Ag", "Ag", "Ag", "Ag", "Ag", "Ag", "Ag", "Ag", "Ag", "Ag", "Ag", "Ag", "Ag", "Ag", "Ag", "Ag", "Ag", "Ag", "Ag", "Ag", "Ag", "Ag", "Ag", "Ag", "Ag", "Ag", "Ag", "Ag", "Ag", "Ag", "Ag", "Ag", "Ag", "Ag", "Ag", "Ag", "Ag", "Ag", "Ag", "Ag", "Ag", "Ag", "Ag", "Ag", "Ag", "Ag", "Ag", "Ag", "Ag", "Ag", "Ag", "Au", "Ag", "Ag", "Ag", "Ag", "Ag", "Ag", "Ag", "Ag", "Ag", "Ag", "Ag", "Ag", "Ag", "Ag", "Ag", "Ag", "Ag"], "cell": [[8.707596, 0.0, 0.0], [0.0, 8.707596, 0.0], [0.0, -0.87076, 22.539511]], "positions": [[0.72121, 5.163982, 16.986269], [2.173317, 0.861605, 18.21042], [0.72308, 3.193996, 18.868652], [2.173317, 5.678404, 19.3963], [0.720759, -0.652214, 20.132978], [2.173317, 1.747326, 20.919889], [0.722558, 4.217463, 21.520824], [2.173317, 6.646173, 22.15492], [0.719209, 1.190482, 0.421397], [2.173317, 3.617753, 1.051893], [0.726102, 6.086508, 1.653502], [2.173317, 8.492382, 2.441731], [0.721358, 2.163673, 3.177419], [2.173317, 4.643943, 3.708144], [0.725592, 6.980001, 4.362548], [2.173317, 2.670571, 5.589892], [2.173317, 7.521785, 16.39216], [0.722178, 1.277451, 15.786595], [2.173317, 3.650056, 15.060027], [0.722373, 6.080779, 14.31865], [2.173317, -0.187691, 13.688355], [0.722106, 2.218954, 13.021521], [2.173317, 4.635276, 12.294485], [0.721861, 7.05793, 11.617639], [2.173317, 0.764161, 10.955606], [0.720323, 3.188012, 10.281019], [2.173317, 5.605492, 9.555332], [0.720638, 8.009269, 8.883668], [2.173317, 1.746414, 8.25985], [0.721688, 4.175793, 7.519618], [2.173317, 6.546082, 6.786454], [0.727409, 0.309922, 6.190413], [3.625425, 5.163982, 16.986269], [5.076331, 0.862974, 18.210289], [3.623554, 3.193996, 18.868652], [5.075914, 5.677115, 19.40067], [3.625875, -0.652214, 20.132978], [5.075706, 1.750644, 20.918815], [3.624077, 4.217463, 21.520824], [5.075799, 6.645611, 22.161832], [3.627425, 1.190482, 0.421397], [5.074226, 3.622511, 1.053643], [3.620532, 6.086508, 1.653502], [5.077568, 8.492688, 2.450678], [3.625276, 2.163673, 3.177419], [5.071336, 4.641151, 3.714972], [3.621043, 6.980001, 4.362548], [5.075226, 2.664554, 5.590887], [5.075866, 7.522612, 16.390893], [3.624457, 1.277451, 15.786595], [5.076092, 3.64948, 15.059065], [3.624262, 6.080779, 14.31865], [5.075827, -0.18833, 13.687628], [3.624529, 2.218954, 13.021521], [5.075789, 4.636547, 12.294032], [3.624773, 7.05793, 11.617639], [5.075819, 0.765205, 10.956212], [3.626311, 3.188012, 10.281019], [5.076223, 5.607311, 9.551553], [3.625997, 8.009269, 8.883668], [5.077986, 1.739665, 8.255404], [3.624946, 4.175793, 7.519618], [5.076998, 6.540691, 6.780961], [3.619225, 0.309922, 6.190413], [6.527115, 5.16461, 16.987397], [7.977899, 0.862974, 18.210289], [6.527115, 3.195424, 18.870876], [7.978317, 5.677115, 19.40067], [6.527115, -0.651774, 20.13369], [7.978525, 1.750644, 20.918815], [6.527115, 4.218547, 21.525943], [7.978431, 6.645611, 22.161832], [6.527115, 1.194499, 0.418528], [7.980005, 3.622511, 1.053643], [6.527115, 6.08422, 1.655217], [7.976662, 8.492688, 2.450678], [6.527115, 2.172487, 3.172912], [7.982895, 4.641151, 3.714972], [6.527115, 6.966093, 4.361438], [7.979005, 2.664554, 5.590887], [7.978364, 7.522612, 16.390893], [6.527115, 1.276756, 15.785883], [7.978139, 3.64948, 15.059065], [6.527115, 6.081344, 14.31901], [7.978403, -0.18833, 13.687628], [6.527115, 2.218546, 13.021485], [7.978441, 4.636547, 12.294032], [6.527115, 7.058169, 11.616937], [7.978411, 0.765205, 10.956212], [6.527115, 3.1882, 10.282388], [7.978007, 5.607311, 9.551553], [6.527115, 8.011821, 8.883102], [7.976244, 1.739665, 8.255404], [6.527115, 4.169434, 7.523926], [7.977232, 6.540691, 6.780961], [6.527115, 0.305219, 6.172105]]}}, {"cell": "Σ9(221) tilt boundary with one Au", "site": "in place of one Ag, 0.0 Å from site 6, with like sites only 2.90 Å apart, 11 neighbours at 2.84–2.97 Å and the next at 4.07", "energy_from_the_grain_eV": -0.021, "k_mesh": [4, 4, 2], "energy_eV": -735533.7890578257, "stress_GPa": [[0.9459, -0.0, -0.0], [-0.0, -0.1881, -0.0061], [-0.0, -0.0061, -0.0826]], "total_site_moment_bohr_magnetons": 0.0, "start_made_by": "relaxation in the learned potential PET-OMat", "start_angstrom": {"symbols": ["Ag", "Ag", "Ag", "Ag", "Au", "Ag", "Ag", "Ag", "Ag", "Ag", "Ag", "Ag", "Ag", "Ag", "Ag", "Ag", "Ag", "Ag", "Ag", "Ag", "Ag", "Ag", "Ag", "Ag", "Ag", "Ag", "Ag", "Ag", "Ag", "Ag", "Ag", "Ag", "Ag", "Ag", "Ag", "Ag", "Ag", "Ag", "Ag", "Ag", "Ag", "Ag", "Ag", "Ag", "Ag", "Ag", "Ag", "Ag", "Ag", "Ag", "Ag", "Ag", "Ag", "Ag", "Ag", "Ag", "Ag", "Ag", "Ag", "Ag", "Ag", "Ag", "Ag", "Ag", "Ag", "Ag", "Ag", "Ag", "Ag", "Ag", "Ag", "Ag", "Ag", "Ag", "Ag", "Ag", "Ag", "Ag", "Ag", "Ag", "Ag", "Ag", "Ag", "Ag", "Ag", "Ag", "Ag", "Ag", "Ag", "Ag", "Ag", "Ag", "Ag", "Ag", "Ag", "Ag"], "cell": [[8.707596, 0.0, 0.0], [0.0, 8.707596, 0.0], [0.0, -0.87076, 22.539511]], "positions": [[0.722051, 5.163491, 16.974976], [2.168326, 0.841098, 18.218134], [0.722051, 3.197372, 18.859267], [2.168034, 5.690923, 19.389271], [0.722051, -0.654461, 20.159932], [2.174854, 1.749586, 20.917907], [0.722051, 4.205709, 21.521082], [2.175886, 6.635122, 22.164926], [0.722051, 1.191138, 0.423393], [2.174683, 3.615052, 1.054137], [0.722051, 6.079668, 1.65872], [2.17361, 8.484485, 2.442052], [0.722051, 2.153849, 3.176103], [2.173088, 4.637117, 3.70942], [0.722051, 6.9723, 4.363486], [2.172824, 2.665769, 5.589502], [2.17418, 7.52179, 16.376539], [0.722051, 1.283196, 15.791247], [2.174343, 3.652312, 15.05475], [0.722051, 6.082901, 14.310067], [2.173428, -0.182, 13.685881], [0.722051, 2.222735, 13.020084], [2.174131, 4.638795, 12.291456], [0.722051, 7.062544, 11.614881], [2.173594, 0.770396, 10.95583], [0.722051, 3.192761, 10.278849], [2.173694, 5.609839, 9.552799], [0.722051, 8.015662, 8.885478], [2.173503, 1.747556, 8.256026], [0.722051, 4.179915, 7.515633], [2.173461, 6.55046, 6.786905], [0.722051, 0.307186, 6.184367], [3.624033, 5.166011, 16.984983], [5.075849, 0.865014, 18.21582], [3.616249, 3.193676, 18.864358], [5.075849, 5.671094, 19.398427], [3.630722, -0.655184, 20.140658], [5.075849, 1.751743, 20.91812], [3.621386, 4.213743, 21.518193], [5.075849, 6.637499, 22.162061], [3.629489, 1.191466, 0.42367], [5.075849, 3.621525, 1.053147], [3.623341, 6.082303, 1.657275], [5.075849, 8.483914, 2.446967], [3.625261, 2.154576, 3.17986], [5.075849, 4.6385, 3.708493], [3.623914, 6.970478, 4.364781], [5.075849, 2.667953, 5.590765], [5.075849, 7.525199, 16.396143], [3.621585, 1.281647, 15.796632], [5.075849, 3.649782, 15.060202], [3.626872, 6.083143, 14.316369], [5.075849, -0.18307, 13.694091], [3.625146, 2.221253, 13.023243], [5.075849, 4.638084, 12.293939], [3.62556, 7.062394, 11.618586], [5.075849, 0.769347, 10.958518], [3.625006, 3.191844, 10.280402], [5.075849, 5.609507, 9.554131], [3.624685, 8.016181, 8.886811], [5.075849, 1.747145, 8.257273], [3.624543, 4.179452, 7.516446], [5.075849, 6.550874, 6.787767], [3.624785, 0.307768, 6.183879], [6.527666, 5.166011, 16.984983], [7.983372, 0.841098, 18.218134], [6.535449, 3.193676, 18.864358], [7.983664, 5.690923, 19.389271], [6.520976, -0.655184, 20.140658], [7.976844, 1.749586, 20.917907], [6.530313, 4.213743, 21.518193], [7.975812, 6.635122, 22.164926], [6.522209, 1.191466, 0.42367], [7.977015, 3.615052, 1.054137], [6.528357, 6.082303, 1.657275], [7.978088, 8.484485, 2.442052], [6.526437, 2.154576, 3.17986], [7.97861, 4.637117, 3.70942], [6.527784, 6.970478, 4.364781], [7.978875, 2.665769, 5.589502], [7.977518, 7.52179, 16.376539], [6.530113, 1.281647, 15.796632], [7.977355, 3.652312, 15.05475], [6.524827, 6.083143, 14.316369], [7.97827, -0.182, 13.685881], [6.526553, 2.221253, 13.023243], [7.977567, 4.638795, 12.291456], [6.526139, 7.062394, 11.618586], [7.978104, 0.770396, 10.95583], [6.526692, 3.191844, 10.280402], [7.978004, 5.609839, 9.552799], [6.527013, 8.016181, 8.886811], [7.978195, 1.747556, 8.256026], [6.527155, 4.179452, 7.516446], [7.978237, 6.55046, 6.786905], [6.526913, 0.307768, 6.183879]]}, "relaxed_by_dft_angstrom": {"symbols": ["Ag", "Ag", "Ag", "Ag", "Au", "Ag", "Ag", "Ag", "Ag", "Ag", "Ag", "Ag", "Ag", "Ag", "Ag", "Ag", "Ag", "Ag", "Ag", "Ag", "Ag", "Ag", "Ag", "Ag", "Ag", "Ag", "Ag", "Ag", "Ag", "Ag", "Ag", "Ag", "Ag", "Ag", "Ag", "Ag", "Ag", "Ag", "Ag", "Ag", "Ag", "Ag", "Ag", "Ag", "Ag", "Ag", "Ag", "Ag", "Ag", "Ag", "Ag", "Ag", "Ag", "Ag", "Ag", "Ag", "Ag", "Ag", "Ag", "Ag", "Ag", "Ag", "Ag", "Ag", "Ag", "Ag", "Ag", "Ag", "Ag", "Ag", "Ag", "Ag", "Ag", "Ag", "Ag", "Ag", "Ag", "Ag", "Ag", "Ag", "Ag", "Ag", "Ag", "Ag", "Ag", "Ag", "Ag", "Ag", "Ag", "Ag", "Ag", "Ag", "Ag", "Ag", "Ag", "Ag"], "cell": [[8.707596, 0.0, 0.0], [0.0, 8.707596, 0.0], [0.0, -0.87076, 22.539511]], "positions": [[0.722051, 5.167009, 16.976407], [2.170606, 0.842654, 18.222248], [0.722051, 3.19836, 18.847534], [2.169985, 5.696671, 19.387233], [0.722051, -0.659271, 20.152147], [2.175911, 1.755214, 20.914744], [0.722051, 4.208331, 21.515433], [2.176205, 6.633967, 22.173776], [0.722051, 1.192683, 0.419774], [2.174946, 3.613558, 1.058668], [0.722051, 6.074821, 1.663013], [2.173813, 8.488722, 2.448732], [0.722051, 2.144674, 3.179448], [2.17329, 4.634028, 3.720556], [0.722051, 6.968, 4.360605], [2.173052, 2.662923, 5.588752], [2.174426, 7.524705, 16.388336], [0.722051, 1.288157, 15.798987], [2.174258, 3.647981, 15.066617], [0.722051, 6.087069, 14.314728], [2.173239, -0.178924, 13.692367], [0.722051, 2.22574, 13.019052], [2.173708, 4.637578, 12.29827], [0.722051, 7.062913, 11.616014], [2.173454, 0.770261, 10.955528], [0.722051, 3.193846, 10.2718], [2.17386, 5.607047, 9.554182], [0.722051, 8.014291, 8.879811], [2.173453, 1.743748, 8.252354], [0.722051, 4.184142, 7.503664], [2.173541, 6.54764, 6.78234], [0.722051, 0.305218, 6.170616], [3.6247, 5.16845, 16.984324], [5.075849, 0.864193, 18.220825], [3.617193, 3.195848, 18.850866], [5.075849, 5.681489, 19.395315], [3.630653, -0.660271, 20.136952], [5.075849, 1.755181, 20.914523], [3.621731, 4.215727, 21.512406], [5.075849, 6.637565, 22.168531], [3.628484, 1.191403, 0.417315], [5.075849, 3.618161, 1.057297], [3.62379, 6.078087, 1.661569], [5.075849, 8.488001, 2.451899], [3.625255, 2.144739, 3.180983], [5.075849, 4.63523, 3.719867], [3.62403, 6.968429, 4.36057], [5.075849, 2.664201, 5.589211], [5.075849, 7.528007, 16.406351], [3.621734, 1.287623, 15.803781], [5.075849, 3.646276, 15.07091], [3.626497, 6.087125, 14.319164], [5.075849, -0.178965, 13.700199], [3.625056, 2.22462, 13.02131], [5.075849, 4.637032, 12.299615], [3.625153, 7.063333, 11.618969], [5.075849, 0.76946, 10.957882], [3.62486, 3.193156, 10.273134], [5.075849, 5.606915, 9.554601], [3.624654, 8.013855, 8.88093], [5.075849, 1.743964, 8.25295], [3.624416, 4.183826, 7.504068], [5.075849, 6.547429, 6.782105], [3.625148, 0.305307, 6.171795], [6.526998, 5.16845, 16.984324], [7.981092, 0.842654, 18.222248], [6.534505, 3.195848, 18.850866], [7.981713, 5.696671, 19.387233], [6.521045, -0.660271, 20.136952], [7.975787, 1.755214, 20.914744], [6.529967, 4.215727, 21.512406], [7.975493, 6.633967, 22.173776], [6.523214, 1.191403, 0.417315], [7.976752, 3.613558, 1.058668], [6.527908, 6.078087, 1.661569], [7.977885, 8.488722, 2.448732], [6.526443, 2.144739, 3.180983], [7.978409, 4.634028, 3.720556], [6.527668, 6.968429, 4.36057], [7.978646, 2.662923, 5.588752], [7.977272, 7.524705, 16.388336], [6.529965, 1.287623, 15.803781], [7.97744, 3.647981, 15.066617], [6.525201, 6.087125, 14.319164], [7.978459, -0.178924, 13.692367], [6.526642, 2.22462, 13.02131], [7.97799, 4.637578, 12.29827], [6.526545, 7.063333, 11.618969], [7.978244, 0.770261, 10.955528], [6.526838, 3.193156, 10.273134], [7.977838, 5.607047, 9.554182], [6.527044, 8.013855, 8.88093], [7.978245, 1.743748, 8.252354], [6.527282, 4.183826, 7.504068], [7.978157, 6.54764, 6.78234], [6.52655, 0.305307, 6.171795]]}}, {"cell": "Σ9(221) tilt boundary with one Au", "site": "in place of one Ag, 0.0 Å from site 4, with like sites only 2.90 Å apart, 11 neighbours at 2.85–2.93 Å and the next at 3.68", "energy_from_the_grain_eV": -0.018, "k_mesh": [4, 4, 2], "energy_eV": -735533.7861445361, "stress_GPa": [[0.8957, -0.0, -0.0], [-0.0, -0.1964, -0.0528], [-0.0, -0.0528, -0.1549]], "total_site_moment_bohr_magnetons": 0.0, "start_made_by": "relaxation in the learned potential PET-OMat", "start_angstrom": {"symbols": ["Ag", "Ag", "Ag", "Ag", "Ag", "Ag", "Ag", "Ag", "Ag", "Ag", "Ag", "Ag", "Ag", "Ag", "Ag", "Ag", "Ag", "Au", "Ag", "Ag", "Ag", "Ag", "Ag", "Ag", "Ag", "Ag", "Ag", "Ag", "Ag", "Ag", "Ag", "Ag", "Ag", "Ag", "Ag", "Ag", "Ag", "Ag", "Ag", "Ag", "Ag", "Ag", "Ag", "Ag", "Ag", "Ag", "Ag", "Ag", "Ag", "Ag", "Ag", "Ag", "Ag", "Ag", "Ag", "Ag", "Ag", "Ag", "Ag", "Ag", "Ag", "Ag", "Ag", "Ag", "Ag", "Ag", "Ag", "Ag", "Ag", "Ag", "Ag", "Ag", "Ag", "Ag", "Ag", "Ag", "Ag", "Ag", "Ag", "Ag", "Ag", "Ag", "Ag", "Ag", "Ag", "Ag", "Ag", "Ag", "Ag", "Ag", "Ag", "Ag", "Ag", "Ag", "Ag", "Ag"], "cell": [[8.707596, 0.0, 0.0], [0.0, 8.707596, 0.0], [0.0, -0.87076, 22.539511]], "positions": [[0.722051, 5.175674, 16.993367], [2.16955, 0.883408, 18.19939], [0.722051, 3.211622, 18.878814], [2.1747, 5.686214, 19.401895], [0.722051, -0.642042, 20.125512], [2.172852, 1.7561, 20.915096], [0.722051, 4.223716, 21.528912], [2.17327, 6.652144, 22.156441], [0.722051, 1.198663, 0.414874], [2.173573, 3.622794, 1.053989], [0.722051, 6.089901, 1.659574], [2.173303, 8.492343, 2.438625], [0.722051, 2.160129, 3.176854], [2.173372, 4.642288, 3.711333], [0.722051, 6.97904, 4.361715], [2.173084, 2.666035, 5.589701], [2.178175, 7.51862, 16.395872], [0.722051, 1.245556, 15.769645], [2.169056, 3.629429, 15.080236], [0.722051, 6.062018, 14.321605], [2.176234, -0.200342, 13.68326], [0.722051, 2.211456, 13.022042], [2.173928, 4.625383, 12.301219], [0.722051, 7.049025, 11.619798], [2.173403, 0.761186, 10.956818], [0.722051, 3.184768, 10.285943], [2.173236, 5.602585, 9.556148], [0.722051, 8.008553, 8.886954], [2.173145, 1.743983, 8.25828], [0.722051, 4.175813, 7.519441], [2.173183, 6.546899, 6.785007], [0.722051, 0.307146, 6.187803], [3.624301, 5.164924, 16.98872], [5.075849, 0.871818, 18.205043], [3.626874, 3.203237, 18.87579], [5.075849, 5.686572, 19.399566], [3.621558, -0.640417, 20.122571], [5.075849, 1.754904, 20.918215], [3.624805, 4.223743, 21.526537], [5.075849, 6.653671, 22.152507], [3.624405, 1.197977, 0.414448], [5.075849, 3.623512, 1.054117], [3.62501, 6.089941, 1.657752], [5.075849, 8.492305, 2.438169], [3.624517, 2.159953, 3.176877], [5.075849, 4.642336, 3.710721], [3.624652, 6.977757, 4.361646], [5.075849, 2.666322, 5.589077], [5.075849, 7.520639, 16.391796], [3.630144, 1.269865, 15.778642], [5.075849, 3.645083, 15.061019], [3.620945, 6.067971, 14.322846], [5.075849, -0.19871, 13.686572], [3.628856, 2.215541, 13.01658], [5.075849, 4.634154, 12.294913], [3.623332, 7.052426, 11.620445], [5.075849, 0.760354, 10.95416], [3.625156, 3.187096, 10.280009], [5.075849, 5.605497, 9.554308], [3.623861, 8.009891, 8.886347], [5.075849, 1.743958, 8.257105], [3.624793, 4.17685, 7.516917], [5.075849, 6.54818, 6.784683], [3.624275, 0.307453, 6.186548], [6.527397, 5.164924, 16.98872], [7.982148, 0.883408, 18.19939], [6.524824, 3.203237, 18.87579], [7.976998, 5.686214, 19.401895], [6.53014, -0.640417, 20.122571], [7.978846, 1.7561, 20.915096], [6.526893, 4.223743, 21.526537], [7.978428, 6.652144, 22.156441], [6.527293, 1.197977, 0.414448], [7.978125, 3.622794, 1.053989], [6.526688, 6.089941, 1.657752], [7.978395, 8.492343, 2.438625], [6.527182, 2.159953, 3.176877], [7.978326, 4.642288, 3.711333], [6.527047, 6.977757, 4.361646], [7.978615, 2.666035, 5.589701], [7.973523, 7.51862, 16.395872], [6.521554, 1.269865, 15.778642], [7.982642, 3.629429, 15.080236], [6.530753, 6.067971, 14.322846], [7.975464, -0.200342, 13.68326], [6.522842, 2.215541, 13.01658], [7.97777, 4.625383, 12.301219], [6.528366, 7.052426, 11.620445], [7.978295, 0.761186, 10.956818], [6.526542, 3.187096, 10.280009], [7.978462, 5.602585, 9.556148], [6.527837, 8.009891, 8.886347], [7.978553, 1.743983, 8.25828], [6.526906, 4.17685, 7.516917], [7.978516, 6.546899, 6.785007], [6.527423, 0.307453, 6.186548]]}, "relaxed_by_dft_angstrom": {"symbols": ["Ag", "Ag", "Ag", "Ag", "Ag", "Ag", "Ag", "Ag", "Ag", "Ag", "Ag", "Ag", "Ag", "Ag", "Ag", "Ag", "Ag", "Au", "Ag", "Ag", "Ag", "Ag", "Ag", "Ag", "Ag", "Ag", "Ag", "Ag", "Ag", "Ag", "Ag", "Ag", "Ag", "Ag", "Ag", "Ag", "Ag", "Ag", "Ag", "Ag", "Ag", "Ag", "Ag", "Ag", "Ag", "Ag", "Ag", "Ag", "Ag", "Ag", "Ag", "Ag", "Ag", "Ag", "Ag", "Ag", "Ag", "Ag", "Ag", "Ag", "Ag", "Ag", "Ag", "Ag", "Ag", "Ag", "Ag", "Ag", "Ag", "Ag", "Ag", "Ag", "Ag", "Ag", "Ag", "Ag", "Ag", "Ag", "Ag", "Ag", "Ag", "Ag", "Ag", "Ag", "Ag", "Ag", "Ag", "Ag", "Ag", "Ag", "Ag", "Ag", "Ag", "Ag", "Ag", "Ag"], "cell": [[8.707596, 0.0, 0.0], [0.0, 8.707596, 0.0], [0.0, -0.87076, 22.539511]], "positions": [[0.722051, 5.175674, 16.993367], [2.16955, 0.883408, 18.19939], [0.722051, 3.211622, 18.878814], [2.1747, 5.686214, 19.401895], [0.722051, -0.642042, 20.125512], [2.172852, 1.7561, 20.915096], [0.722051, 4.223716, 21.528912], [2.17327, 6.652144, 22.156441], [0.722051, 1.198663, 0.414874], [2.173573, 3.622794, 1.053989], [0.722051, 6.089901, 1.659574], [2.173303, 8.492343, 2.438625], [0.722051, 2.160129, 3.176854], [2.173372, 4.642288, 3.711333], [0.722051, 6.97904, 4.361715], [2.173084, 2.666035, 5.589701], [2.178175, 7.51862, 16.395872], [0.722051, 1.245556, 15.769645], [2.169056, 3.629429, 15.080236], [0.722051, 6.062018, 14.321605], [2.176234, -0.200342, 13.68326], [0.722051, 2.211456, 13.022042], [2.173928, 4.625383, 12.301219], [0.722051, 7.049025, 11.619798], [2.173403, 0.761186, 10.956818], [0.722051, 3.184768, 10.285943], [2.173236, 5.602585, 9.556148], [0.722051, 8.008553, 8.886954], [2.173145, 1.743983, 8.25828], [0.722051, 4.175813, 7.519441], [2.173183, 6.546899, 6.785007], [0.722051, 0.307146, 6.187803], [3.624301, 5.164924, 16.98872], [5.075849, 0.871818, 18.205043], [3.626874, 3.203237, 18.87579], [5.075849, 5.686572, 19.399566], [3.621558, -0.640417, 20.122571], [5.075849, 1.754904, 20.918215], [3.624805, 4.223743, 21.526537], [5.075849, 6.653671, 22.152507], [3.624405, 1.197977, 0.414448], [5.075849, 3.623512, 1.054117], [3.62501, 6.089941, 1.657752], [5.075849, 8.492305, 2.438169], [3.624517, 2.159953, 3.176877], [5.075849, 4.642336, 3.710721], [3.624652, 6.977757, 4.361646], [5.075849, 2.666322, 5.589077], [5.075849, 7.520639, 16.391796], [3.630144, 1.269865, 15.778642], [5.075849, 3.645083, 15.061019], [3.620945, 6.067971, 14.322846], [5.075849, -0.19871, 13.686572], [3.628856, 2.215541, 13.01658], [5.075849, 4.634154, 12.294913], [3.623332, 7.052426, 11.620445], [5.075849, 0.760354, 10.95416], [3.625156, 3.187096, 10.280009], [5.075849, 5.605497, 9.554308], [3.623861, 8.009891, 8.886347], [5.075849, 1.743958, 8.257105], [3.624793, 4.17685, 7.516917], [5.075849, 6.54818, 6.784683], [3.624275, 0.307453, 6.186548], [6.527397, 5.164924, 16.98872], [7.982148, 0.883408, 18.19939], [6.524824, 3.203237, 18.87579], [7.976998, 5.686214, 19.401895], [6.53014, -0.640417, 20.122571], [7.978846, 1.7561, 20.915096], [6.526893, 4.223743, 21.526537], [7.978428, 6.652144, 22.156441], [6.527293, 1.197977, 0.414448], [7.978125, 3.622794, 1.053989], [6.526688, 6.089941, 1.657752], [7.978395, 8.492343, 2.438625], [6.527182, 2.159953, 3.176877], [7.978326, 4.642288, 3.711333], [6.527047, 6.977757, 4.361646], [7.978615, 2.666035, 5.589701], [7.973523, 7.51862, 16.395872], [6.521554, 1.269865, 15.778642], [7.982642, 3.629429, 15.080236], [6.530753, 6.067971, 14.322846], [7.975464, -0.200342, 13.68326], [6.522842, 2.215541, 13.01658], [7.97777, 4.625383, 12.301219], [6.528366, 7.052426, 11.620445], [7.978295, 0.761186, 10.956818], [6.526542, 3.187096, 10.280009], [7.978462, 5.602585, 9.556148], [6.527837, 8.009891, 8.886347], [7.978553, 1.743983, 8.25828], [6.526906, 4.17685, 7.516917], [7.978516, 6.546899, 6.785007], [6.527423, 0.307453, 6.186548]]}}, {"cell": "clean Σ5(100) twist boundary", "dft_version": "0.2.0", "k_mesh": [4, 4, 2], "energy_eV": -760389.0121489483, "stress_GPa": [[1.06, -0.0286, 0.0035], [-0.0286, 1.1029, 0.0017], [0.0035, 0.0017, 0.3469]], "total_site_moment_bohr_magnetons": 0.0, "start_made_by": "relaxation in the learned potential PET-OMat", "start_angstrom": {"symbols": ["Ag", "Ag", "Ag", "Ag", "Ag", "Ag", "Ag", "Ag", "Ag", "Ag", "Ag", "Ag", "Ag", "Ag", "Ag", "Ag", "Ag", "Ag", "Ag", "Ag", "Ag", "Ag", "Ag", "Ag", "Ag", "Ag", "Ag", "Ag", "Ag", "Ag", "Ag", "Ag", "Ag", "Ag", "Ag", "Ag", "Ag", "Ag", "Ag", "Ag", "Ag", "Ag", "Ag", "Ag", "Ag", "Ag", "Ag", "Ag", "Ag", "Ag", "Ag", "Ag", "Ag", "Ag", "Ag", "Ag", "Ag", "Ag", "Ag", "Ag", "Ag", "Ag", "Ag", "Ag", "Ag", "Ag", "Ag", "Ag", "Ag", "Ag", "Ag", "Ag", "Ag", "Ag", "Ag", "Ag", "Ag", "Ag", "Ag", "Ag", "Ag", "Ag", "Ag", "Ag", "Ag", "Ag", "Ag", "Ag", "Ag", "Ag", "Ag", "Ag", "Ag", "Ag", "Ag", "Ag", "Ag", "Ag", "Ag", "Ag"], "cell": [[8.707596, -2.902532, 0.0], [2.902532, 8.707596, 0.0], [2.322026, 1.161013, 21.199068]], "positions": [[11.021211, 4.079211, 16.88076], [5.206446, 4.1582, 17.155065], [5.296016, 6.994522, 17.153913], [2.237293, 1.16633, 17.154943], [11.03289, 1.100667, 17.155405], [12.455213, 5.500447, 19.139728], [6.668747, 5.534104, 19.210138], [9.589259, 2.657854, 19.149111], [3.795747, 2.606174, 19.139265], [3.732892, 5.552141, 19.139755], [-0.008127, 0.016319, 0.010571], [8.709951, 0.014754, 0.010355], [8.705249, 2.922838, 0.026208], [5.210651, 4.075877, 21.194002], [2.883923, 5.822948, 0.010787], [1.460686, 1.498269, 2.080482], [10.183007, 1.446574, 2.080454], [10.120153, 4.392542, 2.080945], [4.32664, 4.340861, 2.071099], [7.247153, 1.464612, 2.010072], [2.894688, 2.919504, 4.33945], [2.883009, 5.898048, 4.064805], [11.678606, 5.832385, 4.065267], [8.619883, 0.004194, 4.066297], [8.709453, 2.840515, 4.065145], [4.288993, 7.327638, 14.664679], [9.570921, -0.274099, 14.938984], [9.044216, 3.734495, 14.664339], [11.366513, 2.102775, 14.664801], [4.868726, 3.152712, 14.665831], [9.279566, 1.719918, 12.680479], [2.859581, 2.92118, 12.670633], [11.018485, 4.080808, 12.609606], [4.670999, 5.236505, 12.680016], [12.765568, 6.440314, 12.679989], [11.311748, 2.048092, 10.610105], [4.931215, 3.218429, 10.609889], [4.352328, 7.274881, 10.625742], [9.563571, -0.276166, 10.594468], [8.984685, 3.780286, 10.610321], [4.636334, 5.278797, 8.539731], [1.150331, 0.558401, 8.540221], [9.2449, 1.762211, 8.540194], [2.897414, 2.917907, 8.610604], [11.056318, 4.077535, 8.549577], [9.626907, -0.328923, 6.555531], [9.047174, 3.846004, 6.554378], [2.549387, 4.89594, 6.555409], [4.871683, 3.26422, 6.555871], [4.344979, 7.272814, 6.281226], [5.216147, 1.176679, 16.88076], [11.01151, 7.060732, 17.155065], [8.198548, 1.189458, 17.153913], [8.042357, 4.068862, 17.154943], [8.130358, 6.905731, 17.155405], [6.650149, 2.597915, 19.139728], [9.571279, -0.27096, 19.210138], [6.686728, 8.462918, 19.149111], [9.600811, 5.508705, 19.139265], [6.635424, -0.252923, 19.139755], [5.796937, 2.918851, 0.010571], [5.807419, 5.819818, 0.010355], [2.900185, 0.020306, 0.026208], [11.015715, 6.978409, 21.194002], [5.786455, 0.017884, 0.010787], [7.26575, 4.400801, 2.080482], [7.280476, 7.251638, 2.080454], [4.315089, 1.49001, 2.080945], [7.229172, -1.464203, 2.071099], [4.344621, 7.269675, 2.010072], [8.699752, 5.822036, 4.33945], [5.785541, 0.092984, 4.064805], [5.873543, 2.929853, 4.065267], [5.717351, 5.809258, 4.066297], [2.904389, -0.062016, 4.065145], [7.191525, 1.522574, 14.664679], [6.668389, 5.530965, 14.938984], [3.239152, 0.831964, 14.664339], [8.463981, 7.907839, 14.664801], [10.673789, 6.055243, 14.665831], [6.377034, 7.524982, 12.680479], [8.664645, 5.823712, 12.670633], [5.213421, 1.178276, 12.609606], [7.573531, -0.568559, 12.680016], [6.960504, 3.537782, 12.679989], [5.506684, -0.85444, 10.610105], [10.736278, 6.120961, 10.609889], [7.25486, 1.469817, 10.625742], [6.661039, 5.528898, 10.594468], [3.179621, 0.877754, 10.610321], [7.538866, -0.526266, 8.539731], [6.955395, 3.460933, 8.540221], [6.342368, 7.567275, 8.540194], [8.702478, 5.820439, 8.610604], [5.251254, 1.175003, 8.549577], [6.724375, 5.476141, 6.555531], [3.24211, 0.943472, 6.554378], [5.451919, -0.909124, 6.555409], [10.676747, 6.166752, 6.555871], [7.247511, 1.46775, 6.281226]]}, "relaxed_by_dft_angstrom": {"symbols": ["Ag", "Ag", "Ag", "Ag", "Ag", "Ag", "Ag", "Ag", "Ag", "Ag", "Ag", "Ag", "Ag", "Ag", "Ag", "Ag", "Ag", "Ag", "Ag", "Ag", "Ag", "Ag", "Ag", "Ag", "Ag", "Ag", "Ag", "Ag", "Ag", "Ag", "Ag", "Ag", "Ag", "Ag", "Ag", "Ag", "Ag", "Ag", "Ag", "Ag", "Ag", "Ag", "Ag", "Ag", "Ag", "Ag", "Ag", "Ag", "Ag", "Ag", "Ag", "Ag", "Ag", "Ag", "Ag", "Ag", "Ag", "Ag", "Ag", "Ag", "Ag", "Ag", "Ag", "Ag", "Ag", "Ag", "Ag", "Ag", "Ag", "Ag", "Ag", "Ag", "Ag", "Ag", "Ag", "Ag", "Ag", "Ag", "Ag", "Ag", "Ag", "Ag", "Ag", "Ag", "Ag", "Ag", "Ag", "Ag", "Ag", "Ag", "Ag", "Ag", "Ag", "Ag", "Ag", "Ag", "Ag", "Ag", "Ag", "Ag"], "cell": [[8.707596, -2.902532, 0.0], [2.902532, 8.707596, 0.0], [2.322026, 1.161013, 21.199068]], "positions": [[11.021211, 4.079211, 16.88076], [5.206446, 4.1582, 17.155065], [5.296016, 6.994522, 17.153913], [2.237293, 1.16633, 17.154943], [11.03289, 1.100667, 17.155405], [12.455213, 5.500447, 19.139728], [6.668747, 5.534104, 19.210138], [9.58926, 2.657854, 19.149111], [3.795747, 2.606173, 19.139265], [3.732892, 5.552141, 19.139755], [-0.008127, 0.016319, 0.010571], [8.709951, 0.014754, 0.010355], [8.705249, 2.922838, 0.026208], [5.210651, 4.075877, 21.194002], [2.883923, 5.822948, 0.010787], [1.460686, 1.498269, 2.080482], [10.183007, 1.446574, 2.080455], [10.120153, 4.392542, 2.080945], [4.32664, 4.340861, 2.071099], [7.247153, 1.464611, 2.010072], [2.894688, 2.919504, 4.33945], [2.883009, 5.898048, 4.064805], [11.678607, 5.832385, 4.065267], [8.619883, 0.004194, 4.066297], [8.709453, 2.840515, 4.065145], [4.288993, 7.327638, 14.664679], [9.570921, -0.274099, 14.938984], [9.044217, 3.734495, 14.664339], [11.366513, 2.102775, 14.664801], [4.868726, 3.152711, 14.665831], [9.279566, 1.719918, 12.680479], [2.859581, 2.92118, 12.670633], [11.018485, 4.080808, 12.609606], [4.670999, 5.236505, 12.680016], [12.765568, 6.440314, 12.679989], [11.311748, 2.048092, 10.610105], [4.931215, 3.218429, 10.609889], [4.352328, 7.274881, 10.625742], [9.563571, -0.276166, 10.594468], [8.984685, 3.780286, 10.610321], [4.636334, 5.278797, 8.539731], [1.150331, 0.558401, 8.540221], [9.2449, 1.762211, 8.540194], [2.897414, 2.917907, 8.610604], [11.056318, 4.077535, 8.549577], [9.626907, -0.328923, 6.555531], [9.047174, 3.846004, 6.554379], [2.549387, 4.89594, 6.555409], [4.871683, 3.26422, 6.555871], [4.344979, 7.272814, 6.281226], [5.216147, 1.176679, 16.88076], [11.01151, 7.060732, 17.155065], [8.198548, 1.189458, 17.153913], [8.042357, 4.068862, 17.154943], [8.130358, 6.905731, 17.155405], [6.650149, 2.597915, 19.139728], [9.571279, -0.27096, 19.210138], [6.686728, 8.462918, 19.149111], [9.600811, 5.508705, 19.139265], [6.635424, -0.252923, 19.139755], [5.796937, 2.918851, 0.010571], [5.807419, 5.819818, 0.010355], [2.900185, 0.020306, 0.026208], [11.015715, 6.978409, 21.194002], [5.786455, 0.017884, 0.010787], [7.26575, 4.400801, 2.080482], [7.280475, 7.251638, 2.080455], [4.315089, 1.49001, 2.080945], [7.229172, -1.464203, 2.071099], [4.344621, 7.269675, 2.010072], [8.699752, 5.822036, 4.33945], [5.785541, 0.092984, 4.064805], [5.873543, 2.929853, 4.065267], [5.717351, 5.809258, 4.066297], [2.904389, -0.062017, 4.065145], [7.191525, 1.522574, 14.664679], [6.668389, 5.530965, 14.938984], [3.239153, 0.831963, 14.664339], [8.463981, 7.907839, 14.664801], [10.67379, 6.055243, 14.665831], [6.377034, 7.524982, 12.680479], [8.664645, 5.823712, 12.670633], [5.213421, 1.178276, 12.609606], [7.573531, -0.568559, 12.680016], [6.960504, 3.537782, 12.679989], [5.506684, -0.85444, 10.610105], [10.736279, 6.120961, 10.609889], [7.25486, 1.469817, 10.625742], [6.661039, 5.528898, 10.594468], [3.179621, 0.877754, 10.610321], [7.538866, -0.526267, 8.539731], [6.955395, 3.460933, 8.540221], [6.342368, 7.567275, 8.540194], [8.702478, 5.820439, 8.610604], [5.251254, 1.175003, 8.549577], [6.724375, 5.476141, 6.555531], [3.24211, 0.943472, 6.554379], [5.451919, -0.909124, 6.555409], [10.676747, 6.166752, 6.555871], [7.247511, 1.46775, 6.281226]]}}, {"cell": "Σ5(100) twist boundary with one Au", "site": "in place of one Ag, 0.0 Å from site 1, with like sites only 2.71 Å apart, 10 neighbours at 2.70–2.99 Å and the next at 3.74", "energy_from_the_grain_eV": -0.03, "k_mesh": [4, 4, 2], "energy_eV": -765948.8448679637, "stress_GPa": [[1.051, -0.043, -0.0334], [-0.043, 1.088, -0.0337], [-0.0334, -0.0337, 0.3323]], "total_site_moment_bohr_magnetons": 0.0, "start_made_by": "relaxation in the learned potential PET-OMat", "start_angstrom": {"symbols": ["Ag", "Ag", "Ag", "Au", "Ag", "Ag", "Ag", "Ag", "Ag", "Ag", "Ag", "Ag", "Ag", "Ag", "Ag", "Ag", "Ag", "Ag", "Ag", "Ag", "Ag", "Ag", "Ag", "Ag", "Ag", "Ag", "Ag", "Ag", "Ag", "Ag", "Ag", "Ag", "Ag", "Ag", "Ag", "Ag", "Ag", "Ag", "Ag", "Ag", "Ag", "Ag", "Ag", "Ag", "Ag", "Ag", "Ag", "Ag", "Ag", "Ag", "Ag", "Ag", "Ag", "Ag", "Ag", "Ag", "Ag", "Ag", "Ag", "Ag", "Ag", "Ag", "Ag", "Ag", "Ag", "Ag", "Ag", "Ag", "Ag", "Ag", "Ag", "Ag", "Ag", "Ag", "Ag", "Ag", "Ag", "Ag", "Ag", "Ag", "Ag", "Ag", "Ag", "Ag", "Ag", "Ag", "Ag", "Ag", "Ag", "Ag", "Ag", "Ag", "Ag", "Ag", "Ag", "Ag", "Ag", "Ag", "Ag", "Ag"], "cell": [[8.707596, -2.902532, 0.0], [2.902532, 8.707596, 0.0], [2.322026, 1.161013, 21.199068]], "positions": [[11.021757, 4.069435, 16.881692], [5.219796, 4.201138, 17.148682], [5.323151, 7.046341, 17.139469], [2.262011, 1.201636, 17.188093], [11.042366, 1.116339, 17.159835], [12.468867, 5.516243, 19.149852], [6.677601, 5.561117, 19.20905], [9.598671, 2.672988, 19.152935], [3.813329, 2.636459, 19.149819], [3.746539, 5.577597, 19.135451], [0.003568, 0.037152, 0.025987], [8.722027, 0.035747, 0.015481], [8.717401, 2.941429, 0.029444], [5.220794, 4.09649, 21.196354], [2.895098, 5.842151, 0.015429], [1.471293, 1.517394, 2.086657], [10.192918, 1.465056, 2.084273], [10.128882, 4.409794, 2.088646], [4.335172, 4.357456, 2.074968], [7.254343, 1.483449, 2.013251], [2.899897, 2.928262, 4.344351], [2.889208, 5.912143, 4.073348], [11.686056, 5.851484, 4.073087], [8.627171, 0.02376, 4.068749], [8.714621, 2.855829, 4.066179], [4.268168, 7.301111, 14.659136], [9.570329, -0.288785, 14.951772], [9.028875, 3.714228, 14.669315], [11.349771, 2.087919, 14.657004], [4.860825, 3.146765, 14.673714], [9.269013, 1.702593, 12.683839], [2.850775, 2.902508, 12.677637], [11.00288, 4.070302, 12.610251], [4.662455, 5.222508, 12.680651], [12.754771, 6.426638, 12.688487], [11.302312, 2.034674, 10.616302], [4.92257, 3.205867, 10.613858], [4.342802, 7.263344, 10.630571], [9.554953, -0.289608, 10.598645], [8.973702, 3.767027, 10.614178], [4.628155, 5.268634, 8.543386], [1.143092, 0.54663, 8.544955], [9.237326, 1.749069, 8.545289], [2.889199, 2.908939, 8.6148], [11.048417, 4.064759, 8.556285], [9.620986, -0.343034, 6.557878], [9.038549, 3.837036, 6.563416], [2.541655, 4.887712, 6.556713], [4.865231, 3.252022, 6.562901], [4.34306, 7.268581, 6.285657], [5.216216, 1.195812, 16.882718], [11.040355, 7.063614, 17.156141], [8.197872, 1.211851, 17.155279], [8.05401, 4.09007, 17.163955], [8.163073, 6.917109, 17.160554], [6.657627, 2.619774, 19.140393], [9.576574, -0.247474, 19.223142], [6.705695, 8.484392, 19.158907], [9.616877, 5.523921, 19.146386], [6.652032, -0.23524, 19.13806], [5.804714, 2.93791, 0.010693], [5.817238, 5.840324, 0.011075], [2.912866, 0.039624, 0.031536], [11.025901, 6.996785, 21.200811], [5.796888, 0.037061, 0.013901], [7.272031, 4.418244, 2.081776], [7.289825, 7.269777, 2.083996], [4.325721, 1.507956, 2.085554], [7.236976, -1.445439, 2.078756], [4.3529, 7.285839, 2.015647], [8.70348, 5.831414, 4.344762], [5.790717, 0.108945, 4.073984], [5.881375, 2.949086, 4.072828], [5.725482, 5.826971, 4.068138], [2.909578, -0.047591, 4.06665], [7.18061, 1.50207, 14.666148], [6.668422, 5.530648, 14.94034], [3.222735, 0.80991, 14.690246], [8.450358, 7.897462, 14.661339], [10.651594, 6.039441, 14.675777], [6.363826, 7.51879, 12.68525], [8.651976, 5.810924, 12.673118], [5.195991, 1.16786, 12.619855], [7.56685, -0.583997, 12.686759], [6.950254, 3.523879, 12.685426], [5.498757, -0.864398, 10.616425], [10.72661, 6.110308, 10.614111], [7.244491, 1.456542, 10.633846], [6.651525, 5.519253, 10.599175], [3.170699, 0.866612, 10.613411], [7.531994, -0.537285, 8.543138], [6.947952, 3.450742, 8.546445], [6.336828, 7.555399, 8.544255], [8.694036, 5.81151, 8.616314], [5.245745, 1.163213, 8.55475], [6.717787, 5.464408, 6.558617], [3.236733, 0.935251, 6.56251], [5.446939, -0.917609, 6.557421], [10.670672, 6.152054, 6.563364], [7.246251, 1.463953, 6.286113]]}, "relaxed_by_dft_angstrom": {"symbols": ["Ag", "Ag", "Ag", "Au", "Ag", "Ag", "Ag", "Ag", "Ag", "Ag", "Ag", "Ag", "Ag", "Ag", "Ag", "Ag", "Ag", "Ag", "Ag", "Ag", "Ag", "Ag", "Ag", "Ag", "Ag", "Ag", "Ag", "Ag", "Ag", "Ag", "Ag", "Ag", "Ag", "Ag", "Ag", "Ag", "Ag", "Ag", "Ag", "Ag", "Ag", "Ag", "Ag", "Ag", "Ag", "Ag", "Ag", "Ag", "Ag", "Ag", "Ag", "Ag", "Ag", "Ag", "Ag", "Ag", "Ag", "Ag", "Ag", "Ag", "Ag", "Ag", "Ag", "Ag", "Ag", "Ag", "Ag", "Ag", "Ag", "Ag", "Ag", "Ag", "Ag", "Ag", "Ag", "Ag", "Ag", "Ag", "Ag", "Ag", "Ag", "Ag", "Ag", "Ag", "Ag", "Ag", "Ag", "Ag", "Ag", "Ag", "Ag", "Ag", "Ag", "Ag", "Ag", "Ag", "Ag", "Ag", "Ag", "Ag"], "cell": [[8.707596, -2.902532, 0.0], [2.902532, 8.707596, 0.0], [2.322026, 1.161013, 21.199068]], "positions": [[11.021757, 4.069435, 16.881692], [5.219796, 4.201138, 17.148682], [5.323151, 7.046341, 17.139469], [2.262011, 1.201636, 17.188093], [11.042366, 1.116339, 17.159835], [12.468867, 5.516243, 19.149852], [6.677601, 5.561117, 19.20905], [9.598671, 2.672988, 19.152935], [3.813329, 2.636459, 19.149819], [3.746539, 5.577597, 19.135451], [0.003568, 0.037152, 0.025987], [8.722027, 0.035747, 0.015481], [8.717401, 2.941429, 0.029444], [5.220794, 4.09649, 21.196354], [2.895098, 5.842151, 0.015429], [1.471293, 1.517394, 2.086657], [10.192918, 1.465056, 2.084273], [10.128882, 4.409794, 2.088646], [4.335172, 4.357456, 2.074968], [7.254343, 1.483449, 2.013251], [2.899897, 2.928262, 4.344351], [2.889208, 5.912143, 4.073348], [11.686056, 5.851484, 4.073087], [8.627171, 0.02376, 4.068749], [8.714621, 2.855829, 4.066179], [4.268168, 7.301111, 14.659136], [9.570329, -0.288785, 14.951772], [9.028875, 3.714228, 14.669315], [11.349771, 2.087919, 14.657004], [4.860825, 3.146765, 14.673714], [9.269013, 1.702593, 12.683839], [2.850775, 2.902508, 12.677637], [11.00288, 4.070302, 12.610251], [4.662455, 5.222508, 12.680651], [12.754771, 6.426638, 12.688487], [11.302312, 2.034674, 10.616302], [4.92257, 3.205867, 10.613858], [4.342802, 7.263344, 10.630571], [9.554953, -0.289608, 10.598645], [8.973702, 3.767027, 10.614178], [4.628155, 5.268634, 8.543386], [1.143092, 0.54663, 8.544955], [9.237326, 1.749069, 8.545289], [2.889199, 2.908939, 8.6148], [11.048417, 4.064759, 8.556285], [9.620986, -0.343034, 6.557878], [9.038549, 3.837036, 6.563416], [2.541655, 4.887712, 6.556713], [4.865231, 3.252022, 6.562901], [4.34306, 7.268581, 6.285657], [5.216216, 1.195812, 16.882718], [11.040355, 7.063614, 17.156141], [8.197872, 1.211851, 17.155279], [8.05401, 4.09007, 17.163955], [8.163073, 6.917109, 17.160554], [6.657627, 2.619774, 19.140393], [9.576574, -0.247474, 19.223142], [6.705695, 8.484392, 19.158907], [9.616877, 5.523921, 19.146386], [6.652032, -0.23524, 19.13806], [5.804714, 2.93791, 0.010693], [5.817238, 5.840324, 0.011075], [2.912866, 0.039624, 0.031536], [11.025901, 6.996785, 21.200811], [5.796888, 0.037061, 0.013901], [7.272031, 4.418244, 2.081776], [7.289825, 7.269777, 2.083996], [4.325721, 1.507956, 2.085554], [7.236976, -1.445439, 2.078756], [4.3529, 7.285839, 2.015647], [8.70348, 5.831414, 4.344762], [5.790717, 0.108945, 4.073984], [5.881375, 2.949086, 4.072828], [5.725482, 5.826971, 4.068138], [2.909578, -0.047591, 4.06665], [7.18061, 1.50207, 14.666148], [6.668422, 5.530648, 14.94034], [3.222735, 0.80991, 14.690246], [8.450358, 7.897462, 14.661339], [10.651594, 6.039441, 14.675777], [6.363826, 7.51879, 12.68525], [8.651976, 5.810924, 12.673118], [5.195991, 1.16786, 12.619855], [7.56685, -0.583997, 12.686759], [6.950254, 3.523879, 12.685426], [5.498757, -0.864398, 10.616425], [10.72661, 6.110308, 10.614111], [7.244491, 1.456542, 10.633846], [6.651525, 5.519253, 10.599175], [3.170699, 0.866612, 10.613411], [7.531994, -0.537285, 8.543138], [6.947952, 3.450742, 8.546445], [6.336828, 7.555399, 8.544255], [8.694036, 5.81151, 8.616314], [5.245745, 1.163213, 8.55475], [6.717787, 5.464408, 6.558617], [3.236733, 0.935251, 6.56251], [5.446939, -0.917609, 6.557421], [10.670672, 6.152054, 6.563364], [7.246251, 1.463953, 6.286113]]}}, {"cell": "Σ5(100) twist boundary with one Au", "site": "in place of one Ag, 0.0 Å from site 3, with like sites only 2.85 Å apart, 12 neighbours at 2.84–3.03 Å and the next at 4.04", "energy_from_the_grain_eV": 0.001, "k_mesh": [4, 4, 2], "energy_eV": -765948.8137346477, "stress_GPa": [[1.0493, -0.0285, -0.0045], [-0.0285, 1.0881, 0.0073], [-0.0045, 0.0073, 0.3407]], "total_site_moment_bohr_magnetons": 0.0, "start_made_by": "relaxation in the learned potential PET-OMat", "start_angstrom": {"symbols": ["Ag", "Ag", "Ag", "Ag", "Ag", "Ag", "Ag", "Ag", "Ag", "Ag", "Ag", "Ag", "Ag", "Ag", "Ag", "Ag", "Ag", "Ag", "Ag", "Ag", "Ag", "Ag", "Ag", "Ag", "Ag", "Ag", "Ag", "Ag", "Ag", "Ag", "Ag", "Ag", "Ag", "Ag", "Ag", "Ag", "Ag", "Ag", "Ag", "Ag", "Ag", "Au", "Ag", "Ag", "Ag", "Ag", "Ag", "Ag", "Ag", "Ag", "Ag", "Ag", "Ag", "Ag", "Ag", "Ag", "Ag", "Ag", "Ag", "Ag", "Ag", "Ag", "Ag", "Ag", "Ag", "Ag", "Ag", "Ag", "Ag", "Ag", "Ag", "Ag", "Ag", "Ag", "Ag", "Ag", "Ag", "Ag", "Ag", "Ag", "Ag", "Ag", "Ag", "Ag", "Ag", "Ag", "Ag", "Ag", "Ag", "Ag", "Ag", "Ag", "Ag", "Ag", "Ag", "Ag", "Ag", "Ag", "Ag", "Ag"], "cell": [[8.707596, -2.902532, 0.0], [2.902532, 8.707596, 0.0], [2.322026, 1.161013, 21.199068]], "positions": [[11.02374, 4.08645, 16.885748], [5.209856, 4.171808, 17.15545], [5.303271, 7.011513, 17.156286], [2.244684, 1.184035, 17.164948], [11.036051, 1.11488, 17.163435], [12.460315, 5.514217, 19.143967], [6.671831, 5.548081, 19.214373], [9.59297, 2.672071, 19.154824], [3.802126, 2.621427, 19.14553], [3.738504, 5.567016, 19.143085], [-0.003809, 0.030767, 0.015203], [8.714666, 0.02943, 0.014913], [8.70966, 2.936951, 0.031625], [5.21555, 4.090075, 21.19893], [2.888573, 5.836941, 0.014893], [1.464952, 1.512833, 2.08403], [10.188301, 1.460995, 2.085151], [10.124885, 4.40656, 2.085043], [4.32997, 4.354995, 2.077365], [7.250045, 1.478055, 2.015144], [2.896982, 2.926135, 4.345928], [2.884296, 5.911995, 4.074239], [11.681426, 5.847905, 4.068906], [8.625159, 0.019397, 4.070862], [8.711141, 2.854495, 4.0655], [4.283578, 7.316674, 14.669092], [9.569738, -0.275693, 14.9458], [9.039652, 3.721651, 14.670377], [11.36189, 2.095523, 14.665463], [4.865439, 3.148513, 14.670051], [9.277326, 1.711232, 12.681148], [2.856562, 2.912524, 12.675073], [11.01402, 4.076027, 12.61435], [4.667212, 5.231167, 12.681729], [12.761074, 6.434581, 12.695959], [11.30878, 2.041102, 10.614374], [4.928898, 3.207076, 10.615277], [4.348111, 7.266961, 10.631819], [9.561498, -0.283815, 10.600373], [8.982421, 3.777234, 10.614517], [4.632685, 5.257246, 8.545548], [1.146726, 0.551876, 8.54576], [9.246909, 1.765057, 8.544842], [2.895705, 2.908873, 8.616599], [11.056016, 4.071932, 8.552994], [9.626414, -0.33698, 6.557745], [9.044876, 3.84352, 6.55979], [2.549687, 4.888996, 6.558604], [4.869628, 3.246214, 6.562361], [4.343825, 7.269448, 6.284778], [5.220463, 1.1862, 16.883674], [11.017277, 7.073132, 17.158742], [8.204032, 1.206383, 17.154356], [8.048114, 4.086211, 17.161905], [8.135762, 6.91942, 17.162535], [6.65452, 2.612088, 19.142411], [9.574232, -0.25632, 19.215414], [6.692345, 8.4773, 19.155172], [9.606636, 5.523329, 19.145509], [6.641516, -0.237965, 19.142823], [5.800526, 2.933585, 0.015317], [5.812057, 5.834077, 0.014785], [2.90581, 0.034432, 0.031731], [11.020312, 6.993314, 21.19915], [5.790631, 0.032927, 0.015249], [7.269092, 4.416358, 2.085021], [7.286031, 7.266488, 2.086082], [4.320326, 1.504848, 2.086818], [7.23318, -1.448855, 2.076393], [4.347396, 7.283147, 2.013647], [8.704883, 5.832127, 4.347252], [5.78763, 0.107484, 4.075088], [5.878816, 2.947188, 4.071375], [5.719715, 5.827012, 4.069818], [2.905736, -0.048081, 4.066697], [7.186371, 1.511451, 14.664226], [6.669311, 5.529774, 14.941871], [3.236097, 0.822466, 14.673731], [8.458133, 7.901455, 14.664921], [10.665642, 6.0485, 14.676579], [6.372476, 7.519509, 12.683994], [8.663813, 5.81709, 12.673241], [5.207009, 1.171157, 12.611794], [7.570588, -0.576914, 12.683467], [6.957738, 3.531599, 12.684979], [5.503303, -0.861025, 10.613026], [10.731771, 6.115214, 10.613532], [7.256003, 1.463124, 10.631168], [6.655202, 5.521626, 10.600548], [3.176403, 0.869214, 10.615142], [7.539889, -0.531405, 8.543776], [6.954092, 3.453591, 8.545558], [6.334577, 7.556237, 8.543302], [8.687014, 5.816498, 8.614957], [5.260052, 1.164025, 8.55405], [6.716604, 5.46467, 6.557337], [3.240172, 0.934741, 6.562517], [5.448257, -0.91639, 6.55945], [10.672586, 6.159099, 6.562155], [7.25411, 1.464898, 6.285426]]}, "relaxed_by_dft_angstrom": {"symbols": ["Ag", "Ag", "Ag", "Ag", "Ag", "Ag", "Ag", "Ag", "Ag", "Ag", "Ag", "Ag", "Ag", "Ag", "Ag", "Ag", "Ag", "Ag", "Ag", "Ag", "Ag", "Ag", "Ag", "Ag", "Ag", "Ag", "Ag", "Ag", "Ag", "Ag", "Ag", "Ag", "Ag", "Ag", "Ag", "Ag", "Ag", "Ag", "Ag", "Ag", "Ag", "Au", "Ag", "Ag", "Ag", "Ag", "Ag", "Ag", "Ag", "Ag", "Ag", "Ag", "Ag", "Ag", "Ag", "Ag", "Ag", "Ag", "Ag", "Ag", "Ag", "Ag", "Ag", "Ag", "Ag", "Ag", "Ag", "Ag", "Ag", "Ag", "Ag", "Ag", "Ag", "Ag", "Ag", "Ag", "Ag", "Ag", "Ag", "Ag", "Ag", "Ag", "Ag", "Ag", "Ag", "Ag", "Ag", "Ag", "Ag", "Ag", "Ag", "Ag", "Ag", "Ag", "Ag", "Ag", "Ag", "Ag", "Ag", "Ag"], "cell": [[8.707596, -2.902532, 0.0], [2.902532, 8.707596, 0.0], [2.322026, 1.161013, 21.199068]], "positions": [[11.02374, 4.08645, 16.885748], [5.209856, 4.171808, 17.15545], [5.303271, 7.011513, 17.156286], [2.244684, 1.184035, 17.164948], [11.036051, 1.11488, 17.163435], [12.460315, 5.514217, 19.143967], [6.671831, 5.548081, 19.214373], [9.59297, 2.672071, 19.154824], [3.802126, 2.621427, 19.14553], [3.738504, 5.567016, 19.143085], [-0.003809, 0.030767, 0.015203], [8.714666, 0.02943, 0.014913], [8.70966, 2.936951, 0.031625], [5.21555, 4.090075, 21.19893], [2.888573, 5.836941, 0.014893], [1.464952, 1.512833, 2.08403], [10.188301, 1.460995, 2.085151], [10.124885, 4.40656, 2.085043], [4.32997, 4.354995, 2.077365], [7.250045, 1.478055, 2.015144], [2.896982, 2.926135, 4.345928], [2.884296, 5.911995, 4.074239], [11.681426, 5.847905, 4.068906], [8.625159, 0.019397, 4.070862], [8.711141, 2.854495, 4.0655], [4.283578, 7.316674, 14.669092], [9.569738, -0.275693, 14.9458], [9.039652, 3.721651, 14.670377], [11.36189, 2.095523, 14.665463], [4.865439, 3.148513, 14.670051], [9.277326, 1.711232, 12.681148], [2.856562, 2.912524, 12.675073], [11.01402, 4.076027, 12.61435], [4.667212, 5.231167, 12.681729], [12.761074, 6.434581, 12.695959], [11.30878, 2.041102, 10.614374], [4.928898, 3.207076, 10.615277], [4.348111, 7.266961, 10.631819], [9.561498, -0.283815, 10.600373], [8.982421, 3.777234, 10.614517], [4.632685, 5.257246, 8.545548], [1.146726, 0.551876, 8.54576], [9.246909, 1.765057, 8.544842], [2.895705, 2.908873, 8.616599], [11.056016, 4.071932, 8.552994], [9.626414, -0.33698, 6.557745], [9.044876, 3.84352, 6.55979], [2.549687, 4.888996, 6.558604], [4.869628, 3.246214, 6.562361], [4.343825, 7.269448, 6.284778], [5.220463, 1.1862, 16.883674], [11.017277, 7.073132, 17.158742], [8.204032, 1.206383, 17.154356], [8.048114, 4.086211, 17.161905], [8.135762, 6.91942, 17.162535], [6.65452, 2.612088, 19.142411], [9.574232, -0.25632, 19.215414], [6.692345, 8.4773, 19.155172], [9.606636, 5.523329, 19.145509], [6.641516, -0.237965, 19.142823], [5.800526, 2.933585, 0.015317], [5.812057, 5.834077, 0.014785], [2.90581, 0.034432, 0.031731], [11.020312, 6.993314, 21.19915], [5.790631, 0.032927, 0.015249], [7.269092, 4.416358, 2.085021], [7.286031, 7.266488, 2.086082], [4.320326, 1.504848, 2.086818], [7.23318, -1.448855, 2.076393], [4.347396, 7.283147, 2.013647], [8.704883, 5.832127, 4.347252], [5.78763, 0.107484, 4.075088], [5.878816, 2.947188, 4.071375], [5.719715, 5.827012, 4.069818], [2.905736, -0.048081, 4.066697], [7.186371, 1.511451, 14.664226], [6.669311, 5.529774, 14.941871], [3.236097, 0.822466, 14.673731], [8.458133, 7.901455, 14.664921], [10.665642, 6.0485, 14.676579], [6.372476, 7.519509, 12.683994], [8.663813, 5.81709, 12.673241], [5.207009, 1.171157, 12.611794], [7.570588, -0.576914, 12.683467], [6.957738, 3.531599, 12.684979], [5.503303, -0.861025, 10.613026], [10.731771, 6.115214, 10.613532], [7.256003, 1.463124, 10.631168], [6.655202, 5.521626, 10.600548], [3.176403, 0.869214, 10.615142], [7.539889, -0.531405, 8.543776], [6.954092, 3.453591, 8.545558], [6.334577, 7.556237, 8.543302], [8.687014, 5.816498, 8.614957], [5.260052, 1.164025, 8.55405], [6.716604, 5.46467, 6.557337], [3.240172, 0.934741, 6.562517], [5.448257, -0.91639, 6.55945], [10.672586, 6.159099, 6.562155], [7.25411, 1.464898, 6.285426]]}}, {"cell": "Σ5(100) twist boundary with one Au", "site": "in place of one Ag, 0.0 Å from site 2, 12 neighbours at 2.97–3.04 Å and the next at 4.07", "energy_from_the_grain_eV": 0.007, "k_mesh": [4, 4, 2], "energy_eV": -765948.8076333475, "stress_GPa": [[1.0864, -0.0285, 0.0], [-0.0285, 1.1301, -0.0018], [0.0, -0.0018, 0.3723]], "total_site_moment_bohr_magnetons": 0.0, "start_made_by": "relaxation in the learned potential PET-OMat", "start_angstrom": {"symbols": ["Ag", "Ag", "Ag", "Ag", "Ag", "Ag", "Ag", "Ag", "Ag", "Ag", "Ag", "Ag", "Ag", "Ag", "Ag", "Ag", "Ag", "Ag", "Ag", "Ag", "Ag", "Ag", "Ag", "Ag", "Ag", "Ag", "Ag", "Ag", "Ag", "Ag", "Ag", "Ag", "Ag", "Ag", "Ag", "Ag", "Ag", "Ag", "Ag", "Ag", "Ag", "Ag", "Ag", "Ag", "Ag", "Ag", "Ag", "Ag", "Ag", "Ag", "Au", "Ag", "Ag", "Ag", "Ag", "Ag", "Ag", "Ag", "Ag", "Ag", "Ag", "Ag", "Ag", "Ag", "Ag", "Ag", "Ag", "Ag", "Ag", "Ag", "Ag", "Ag", "Ag", "Ag", "Ag", "Ag", "Ag", "Ag", "Ag", "Ag", "Ag", "Ag", "Ag", "Ag", "Ag", "Ag", "Ag", "Ag", "Ag", "Ag", "Ag", "Ag", "Ag", "Ag", "Ag", "Ag", "Ag", "Ag", "Ag", "Ag"], "cell": [[8.707596, -2.902532, 0.0], [2.902532, 8.707596, 0.0], [2.322026, 1.161013, 21.199068]], "positions": [[11.022859, 4.086741, 16.88543], [5.204213, 4.151549, 17.157354], [5.291759, 6.988027, 17.159001], [2.262469, 1.180332, 17.164095], [11.010409, 1.122426, 17.166269], [12.465334, 5.509678, 19.143263], [6.669584, 5.545803, 19.211452], [9.584112, 2.673009, 19.154713], [3.798394, 2.617413, 19.143182], [3.732705, 5.559018, 19.142485], [-0.003779, 0.027896, 0.012413], [8.712661, 0.024864, 0.011758], [8.708161, 2.934643, 0.027788], [5.213207, 4.086173, 21.196154], [2.888516, 5.834743, 0.012183], [1.463657, 1.510295, 2.085761], [10.186165, 1.458806, 2.081555], [10.123123, 4.404841, 2.082831], [4.328053, 4.352316, 2.074215], [7.248555, 1.475303, 2.011451], [2.896611, 2.926195, 4.344395], [2.88121, 5.908728, 4.071752], [11.681072, 5.84562, 4.070845], [8.624016, 0.017762, 4.068533], [8.708615, 2.85249, 4.064324], [4.286534, 7.323313, 14.669094], [9.571146, -0.274657, 14.947406], [9.042774, 3.723519, 14.674932], [11.369397, 2.097097, 14.670684], [4.865866, 3.143635, 14.671482], [9.27677, 1.715135, 12.68896], [2.858541, 2.915649, 12.677174], [11.01602, 4.07681, 12.617435], [4.671907, 5.228992, 12.68852], [12.766402, 6.436859, 12.690335], [11.309736, 2.043659, 10.617855], [4.930111, 3.215659, 10.612469], [4.351308, 7.268737, 10.633467], [9.562424, -0.280913, 10.601468], [8.98425, 3.777418, 10.61743], [4.635811, 5.274123, 8.544585], [1.148839, 0.552949, 8.546447], [9.245378, 1.757248, 8.544966], [2.895313, 2.914595, 8.615974], [11.055903, 4.071711, 8.555801], [9.624726, -0.335325, 6.559321], [9.047074, 3.84104, 6.559637], [2.549931, 4.891302, 6.558693], [4.871206, 3.256288, 6.563167], [4.345121, 7.271295, 6.285713], [5.219693, 1.184162, 16.870842], [11.037266, 7.062101, 17.16096], [8.181678, 1.204141, 17.158394], [8.053091, 4.103776, 17.164867], [8.135119, 6.9362, 17.163304], [6.649402, 2.610446, 19.140858], [9.572447, -0.259558, 19.212941], [6.69233, 8.474302, 19.152715], [9.607995, 5.526803, 19.144005], [6.640126, -0.239413, 19.141493], [5.79618, 2.930791, 0.012019], [5.810177, 5.832576, 0.011643], [2.903559, 0.031728, 0.036862], [11.018509, 6.992184, 21.196647], [5.787289, 0.030088, 0.012958], [7.266224, 4.411646, 2.081203], [7.284309, 7.262253, 2.086442], [4.318386, 1.501765, 2.087808], [7.232623, -1.452073, 2.073731], [4.345486, 7.279778, 2.015478], [8.701422, 5.829193, 4.342941], [5.788516, 0.103097, 4.072044], [5.875569, 2.941966, 4.070049], [5.718385, 5.819898, 4.069991], [2.906202, -0.052923, 4.069258], [7.185374, 1.517374, 14.667243], [6.669006, 5.53074, 14.946858], [3.240714, 0.822868, 14.671702], [8.462514, 7.908396, 14.667435], [10.667924, 6.052455, 14.675411], [6.376091, 7.521428, 12.685562], [8.663111, 5.821183, 12.680752], [5.211251, 1.174676, 12.604108], [7.572554, -0.5727, 12.685887], [6.960014, 3.534043, 12.687452], [5.506563, -0.86008, 10.613421], [10.736268, 6.116407, 10.617312], [7.256164, 1.46636, 10.629499], [6.661109, 5.524513, 10.601319], [3.176758, 0.872854, 10.613098], [7.538674, -0.530972, 8.544405], [6.956155, 3.45704, 8.5456], [6.341603, 7.561072, 8.545151], [8.701937, 5.815792, 8.61575], [5.251383, 1.169777, 8.555469], [6.723831, 5.469311, 6.558523], [3.239396, 0.939581, 6.562451], [5.450047, -0.912856, 6.559508], [10.674733, 6.160026, 6.562809], [7.248752, 1.46698, 6.285123]]}, "relaxed_by_dft_angstrom": {"symbols": ["Ag", "Ag", "Ag", "Ag", "Ag", "Ag", "Ag", "Ag", "Ag", "Ag", "Ag", "Ag", "Ag", "Ag", "Ag", "Ag", "Ag", "Ag", "Ag", "Ag", "Ag", "Ag", "Ag", "Ag", "Ag", "Ag", "Ag", "Ag", "Ag", "Ag", "Ag", "Ag", "Ag", "Ag", "Ag", "Ag", "Ag", "Ag", "Ag", "Ag", "Ag", "Ag", "Ag", "Ag", "Ag", "Ag", "Ag", "Ag", "Ag", "Ag", "Au", "Ag", "Ag", "Ag", "Ag", "Ag", "Ag", "Ag", "Ag", "Ag", "Ag", "Ag", "Ag", "Ag", "Ag", "Ag", "Ag", "Ag", "Ag", "Ag", "Ag", "Ag", "Ag", "Ag", "Ag", "Ag", "Ag", "Ag", "Ag", "Ag", "Ag", "Ag", "Ag", "Ag", "Ag", "Ag", "Ag", "Ag", "Ag", "Ag", "Ag", "Ag", "Ag", "Ag", "Ag", "Ag", "Ag", "Ag", "Ag", "Ag"], "cell": [[8.707596, -2.902532, 0.0], [2.902532, 8.707596, 0.0], [2.322026, 1.161013, 21.199068]], "positions": [[11.022859, 4.086741, 16.88543], [5.204213, 4.151549, 17.157354], [5.291759, 6.988027, 17.159001], [2.262469, 1.180332, 17.164095], [11.010409, 1.122426, 17.166269], [12.465334, 5.509678, 19.143263], [6.669584, 5.545803, 19.211452], [9.584112, 2.673009, 19.154713], [3.798394, 2.617413, 19.143182], [3.732705, 5.559018, 19.142485], [-0.003779, 0.027896, 0.012413], [8.712661, 0.024864, 0.011758], [8.708161, 2.934643, 0.027788], [5.213207, 4.086173, 21.196154], [2.888516, 5.834743, 0.012183], [1.463657, 1.510295, 2.085761], [10.186165, 1.458806, 2.081555], [10.123123, 4.404841, 2.082831], [4.328053, 4.352316, 2.074215], [7.248555, 1.475303, 2.011451], [2.896611, 2.926195, 4.344395], [2.88121, 5.908728, 4.071752], [11.681072, 5.84562, 4.070845], [8.624016, 0.017762, 4.068533], [8.708615, 2.85249, 4.064324], [4.286534, 7.323313, 14.669094], [9.571146, -0.274657, 14.947406], [9.042774, 3.723519, 14.674932], [11.369397, 2.097097, 14.670684], [4.865866, 3.143635, 14.671482], [9.27677, 1.715135, 12.68896], [2.858541, 2.915649, 12.677174], [11.01602, 4.07681, 12.617435], [4.671907, 5.228992, 12.68852], [12.766402, 6.436859, 12.690335], [11.309736, 2.043659, 10.617855], [4.930111, 3.215659, 10.612469], [4.351308, 7.268737, 10.633467], [9.562424, -0.280913, 10.601468], [8.98425, 3.777418, 10.61743], [4.635811, 5.274123, 8.544585], [1.148839, 0.552949, 8.546447], [9.245378, 1.757248, 8.544966], [2.895313, 2.914595, 8.615974], [11.055903, 4.071711, 8.555801], [9.624726, -0.335325, 6.559321], [9.047074, 3.84104, 6.559637], [2.549931, 4.891302, 6.558693], [4.871206, 3.256288, 6.563167], [4.345121, 7.271295, 6.285713], [5.219693, 1.184162, 16.870842], [11.037266, 7.062101, 17.16096], [8.181678, 1.204141, 17.158394], [8.053091, 4.103776, 17.164867], [8.135119, 6.9362, 17.163304], [6.649402, 2.610446, 19.140858], [9.572447, -0.259558, 19.212941], [6.69233, 8.474302, 19.152715], [9.607995, 5.526803, 19.144005], [6.640126, -0.239413, 19.141493], [5.79618, 2.930791, 0.012019], [5.810177, 5.832576, 0.011643], [2.903559, 0.031728, 0.036862], [11.018509, 6.992184, 21.196647], [5.787289, 0.030088, 0.012958], [7.266224, 4.411646, 2.081203], [7.284309, 7.262253, 2.086442], [4.318386, 1.501765, 2.087808], [7.232623, -1.452073, 2.073731], [4.345486, 7.279778, 2.015478], [8.701422, 5.829193, 4.342941], [5.788516, 0.103097, 4.072044], [5.875569, 2.941966, 4.070049], [5.718385, 5.819898, 4.069991], [2.906202, -0.052923, 4.069258], [7.185374, 1.517374, 14.667243], [6.669006, 5.53074, 14.946858], [3.240714, 0.822868, 14.671702], [8.462514, 7.908396, 14.667435], [10.667924, 6.052455, 14.675411], [6.376091, 7.521428, 12.685562], [8.663111, 5.821183, 12.680752], [5.211251, 1.174676, 12.604108], [7.572554, -0.5727, 12.685887], [6.960014, 3.534043, 12.687452], [5.506563, -0.86008, 10.613421], [10.736268, 6.116407, 10.617312], [7.256164, 1.46636, 10.629499], [6.661109, 5.524513, 10.601319], [3.176758, 0.872854, 10.613098], [7.538674, -0.530972, 8.544405], [6.956155, 3.45704, 8.5456], [6.341603, 7.561072, 8.545151], [8.701937, 5.815792, 8.61575], [5.251383, 1.169777, 8.555469], [6.723831, 5.469311, 6.558523], [3.239396, 0.939581, 6.562451], [5.450047, -0.912856, 6.559508], [10.674733, 6.160026, 6.562809], [7.248752, 1.46698, 6.285123]]}}, {"cell": "Σ5(100) twist boundary with one Au", "site": "interstitial, with the grains slid, 9 neighbours at 2.65–2.90 Å and the next at 3.43", "energy_from_the_grain_eV": 0.463, "k_mesh": [4, 4, 2], "energy_eV": -773552.253078695, "stress_GPa": [[-0.4457, -0.076, -0.1466], [-0.076, -0.1806, -0.0228], [-0.1466, -0.0228, -0.5254]], "total_site_moment_bohr_magnetons": 0.0, "start_made_by": "relaxation in the learned potential PET-OMat", "start_angstrom": {"symbols": ["Ag", "Ag", "Ag", "Ag", "Ag", "Ag", "Ag", "Ag", "Ag", "Ag", "Ag", "Ag", "Ag", "Ag", "Ag", "Ag", "Ag", "Ag", "Ag", "Ag", "Ag", "Ag", "Ag", "Ag", "Ag", "Ag", "Ag", "Ag", "Ag", "Ag", "Ag", "Ag", "Ag", "Ag", "Ag", "Ag", "Ag", "Ag", "Ag", "Ag", "Ag", "Ag", "Ag", "Ag", "Ag", "Ag", "Ag", "Ag", "Ag", "Ag", "Ag", "Ag", "Ag", "Ag", "Ag", "Ag", "Ag", "Ag", "Ag", "Ag", "Ag", "Ag", "Ag", "Ag", "Ag", "Ag", "Ag", "Ag", "Ag", "Ag", "Ag", "Ag", "Ag", "Ag", "Ag", "Ag", "Ag", "Ag", "Ag", "Ag", "Ag", "Ag", "Ag", "Ag", "Ag", "Ag", "Ag", "Ag", "Ag", "Ag", "Ag", "Ag", "Ag", "Ag", "Ag", "Ag", "Ag", "Ag", "Ag", "Ag", "Au"], "cell": [[8.707596, -2.902532, 0.0], [2.902532, 8.707596, 0.0], [2.322026, 1.161013, 21.199068]], "positions": [[10.469281, 3.844286, 17.111837], [4.752335, 4.157032, 17.174044], [4.455794, 6.881781, 17.278075], [2.171665, 1.16505, 17.069201], [10.707478, 1.053798, 17.206124], [12.156866, 5.359, 19.437812], [6.432921, 5.431876, 19.030375], [9.160835, 2.459655, 19.204892], [3.510436, 2.465326, 19.193475], [3.349998, 5.373043, 19.308832], [-0.28196, -0.12813, 0.119615], [8.370756, -0.153828, 0.092656], [8.319742, 2.736655, 0.126204], [4.897779, 3.918814, 21.228616], [2.603594, 5.606893, 0.081009], [1.113146, 1.340663, 2.147236], [9.811438, 1.258773, 2.12653], [9.781915, 4.226974, 2.04051], [4.018413, 4.200533, 2.125213], [6.914375, 1.277041, 2.089032], [2.63778, 2.812639, 4.223494], [2.472121, 5.708368, 4.041858], [11.306222, 5.578655, 4.053377], [8.259462, -0.20886, 4.283902], [8.352354, 2.775169, 4.073977], [4.650758, 7.545592, 14.620182], [9.79362, -0.124128, 14.822628], [9.267404, 3.964332, 14.614485], [11.696859, 2.291573, 14.863951], [5.245632, 3.351753, 14.607012], [9.632891, 1.930238, 12.676548], [3.174392, 3.148064, 12.661858], [11.333839, 4.247084, 12.634124], [4.90403, 5.432921, 12.619577], [13.059631, 6.631251, 12.626268], [11.613728, 2.239334, 10.569619], [5.236578, 3.407276, 10.578973], [4.659651, 7.48226, 10.601263], [9.895408, -0.068762, 10.578886], [9.317997, 3.977262, 10.606668], [4.963741, 5.475737, 8.589896], [1.509137, 0.772827, 8.521944], [9.580652, 1.987827, 8.506935], [3.212898, 3.072195, 8.56446], [11.33689, 4.277518, 8.537073], [9.882844, -0.0642, 6.559713], [9.421929, 4.01226, 6.358397], [2.964662, 5.058572, 6.58343], [5.263568, 3.498664, 6.603503], [4.572667, 7.42866, 6.436003], [5.281767, 1.455471, 16.813688], [11.109753, 6.72092, 17.329616], [7.966969, 0.744306, 17.126532], [7.469479, 3.49954, 16.832151], [8.692125, 5.935524, 16.624748], [6.341057, 2.469649, 19.195347], [9.335416, -0.430471, 19.30232], [6.299077, 8.298714, 19.211421], [9.281759, 5.330024, 19.258385], [6.25099, -0.499022, 19.006434], [5.435141, 2.777581, 0.045647], [5.465879, 5.656598, 0.005445], [2.588957, -0.174488, 0.026625], [10.645575, 6.873191, 21.260578], [5.435261, -0.154657, 0.035049], [6.880544, 4.250464, 2.134302], [6.895697, 7.073682, 2.133693], [3.976275, 1.313035, 2.052165], [6.904074, -1.589741, 2.111194], [4.05976, 7.077203, 2.082803], [8.439352, 5.709292, 4.213237], [5.372473, -0.106188, 4.059993], [5.501797, 2.669728, 4.077276], [5.356359, 5.591207, 4.300242], [2.548095, -0.128323, 4.097294], [7.551579, 1.707309, 14.59492], [6.830813, 5.656898, 14.655718], [3.49311, 1.133607, 14.590358], [8.865552, 8.097019, 14.699939], [11.020634, 6.226986, 14.650395], [6.708357, 7.745207, 12.63487], [9.001132, 6.035496, 12.632701], [5.530014, 1.355651, 12.58453], [7.876382, -0.367494, 12.625149], [7.266767, 3.711752, 12.583061], [5.823966, -0.663108, 10.576014], [11.055505, 6.304987, 10.586417], [7.582474, 1.672296, 10.593886], [6.982871, 5.736719, 10.583186], [3.495575, 1.080989, 10.605504], [7.872681, -0.336325, 8.588317], [7.318244, 3.679755, 8.530224], [6.678917, 7.794058, 8.520656], [9.022542, 5.974761, 8.5743], [5.537148, 1.376908, 8.546503], [6.989969, 5.746748, 6.565964], [3.62511, 1.114284, 6.367621], [5.870959, -0.741838, 6.600708], [11.062232, 6.392653, 6.588825], [7.474978, 1.629764, 6.427759], [6.830168, 7.812868, 16.520674]]}, "relaxed_by_dft_angstrom": {"symbols": ["Ag", "Ag", "Ag", "Ag", "Ag", "Ag", "Ag", "Ag", "Ag", "Ag", "Ag", "Ag", "Ag", "Ag", "Ag", "Ag", "Ag", "Ag", "Ag", "Ag", "Ag", "Ag", "Ag", "Ag", "Ag", "Ag", "Ag", "Ag", "Ag", "Ag", "Ag", "Ag", "Ag", "Ag", "Ag", "Ag", "Ag", "Ag", "Ag", "Ag", "Ag", "Ag", "Ag", "Ag", "Ag", "Ag", "Ag", "Ag", "Ag", "Ag", "Ag", "Ag", "Ag", "Ag", "Ag", "Ag", "Ag", "Ag", "Ag", "Ag", "Ag", "Ag", "Ag", "Ag", "Ag", "Ag", "Ag", "Ag", "Ag", "Ag", "Ag", "Ag", "Ag", "Ag", "Ag", "Ag", "Ag", "Ag", "Ag", "Ag", "Ag", "Ag", "Ag", "Ag", "Ag", "Ag", "Ag", "Ag", "Ag", "Ag", "Ag", "Ag", "Ag", "Ag", "Ag", "Ag", "Ag", "Ag", "Ag", "Ag", "Au"], "cell": [[8.707596, -2.902532, 0.0], [2.902532, 8.707596, 0.0], [2.322026, 1.161013, 21.199068]], "positions": [[10.469281, 3.844286, 17.111837], [4.752335, 4.157032, 17.174044], [4.455794, 6.881781, 17.278075], [2.171665, 1.16505, 17.069201], [10.707478, 1.053798, 17.206124], [12.156866, 5.359, 19.437812], [6.432921, 5.431876, 19.030375], [9.160835, 2.459655, 19.204892], [3.510436, 2.465326, 19.193475], [3.349998, 5.373043, 19.308832], [-0.28196, -0.12813, 0.119615], [8.370756, -0.153828, 0.092656], [8.319742, 2.736655, 0.126204], [4.897779, 3.918814, 21.228616], [2.603594, 5.606893, 0.081009], [1.113146, 1.340663, 2.147236], [9.811438, 1.258773, 2.12653], [9.781915, 4.226974, 2.04051], [4.018413, 4.200533, 2.125213], [6.914375, 1.277041, 2.089032], [2.63778, 2.812639, 4.223494], [2.472121, 5.708368, 4.041858], [11.306222, 5.578655, 4.053377], [8.259462, -0.20886, 4.283902], [8.352354, 2.775169, 4.073977], [4.650758, 7.545592, 14.620182], [9.79362, -0.124128, 14.822628], [9.267404, 3.964332, 14.614485], [11.696859, 2.291573, 14.863951], [5.245632, 3.351753, 14.607012], [9.632891, 1.930238, 12.676548], [3.174392, 3.148064, 12.661858], [11.333839, 4.247084, 12.634124], [4.90403, 5.432921, 12.619577], [13.059631, 6.631251, 12.626268], [11.613728, 2.239334, 10.569619], [5.236578, 3.407276, 10.578973], [4.659651, 7.48226, 10.601263], [9.895408, -0.068762, 10.578886], [9.317997, 3.977262, 10.606668], [4.963741, 5.475737, 8.589896], [1.509137, 0.772827, 8.521944], [9.580652, 1.987827, 8.506935], [3.212898, 3.072195, 8.56446], [11.33689, 4.277518, 8.537073], [9.882844, -0.0642, 6.559713], [9.421929, 4.01226, 6.358397], [2.964662, 5.058572, 6.58343], [5.263568, 3.498664, 6.603503], [4.572667, 7.42866, 6.436003], [5.281767, 1.455471, 16.813688], [11.109753, 6.72092, 17.329616], [7.966969, 0.744306, 17.126532], [7.469479, 3.49954, 16.832151], [8.692125, 5.935524, 16.624748], [6.341057, 2.469649, 19.195347], [9.335416, -0.430471, 19.30232], [6.299077, 8.298714, 19.211421], [9.281759, 5.330024, 19.258385], [6.25099, -0.499022, 19.006434], [5.435141, 2.777581, 0.045647], [5.465879, 5.656598, 0.005445], [2.588957, -0.174488, 0.026625], [10.645575, 6.873191, 21.260578], [5.435261, -0.154657, 0.035049], [6.880544, 4.250464, 2.134302], [6.895697, 7.073682, 2.133693], [3.976275, 1.313035, 2.052165], [6.904074, -1.589741, 2.111194], [4.05976, 7.077203, 2.082803], [8.439352, 5.709292, 4.213237], [5.372473, -0.106188, 4.059993], [5.501797, 2.669728, 4.077276], [5.356359, 5.591207, 4.300242], [2.548095, -0.128323, 4.097294], [7.551579, 1.707309, 14.59492], [6.830813, 5.656898, 14.655718], [3.49311, 1.133607, 14.590358], [8.865552, 8.097019, 14.699939], [11.020634, 6.226986, 14.650395], [6.708357, 7.745207, 12.63487], [9.001132, 6.035496, 12.632701], [5.530014, 1.355651, 12.58453], [7.876382, -0.367494, 12.625149], [7.266767, 3.711752, 12.583061], [5.823966, -0.663108, 10.576014], [11.055505, 6.304987, 10.586417], [7.582474, 1.672296, 10.593886], [6.982871, 5.736719, 10.583186], [3.495575, 1.080989, 10.605504], [7.872681, -0.336325, 8.588317], [7.318244, 3.679755, 8.530224], [6.678917, 7.794058, 8.520656], [9.022542, 5.974761, 8.5743], [5.537148, 1.376908, 8.546503], [6.989969, 5.746748, 6.565964], [3.62511, 1.114284, 6.367621], [5.870959, -0.741838, 6.600708], [11.062232, 6.392653, 6.588825], [7.474978, 1.629764, 6.427759], [6.830168, 7.812868, 16.520674]]}}], "run_times": ["r²SCAN equation of state in the DFT code (1 atoms): 14 s on 16 vCPUs (Intel Xeon).", "vibrations with the learned potential PET-OMat (108 atoms): 63 s on 16 vCPUs (Intel Xeon).", "search for sites, and vibrations, with the learned potential PET-OMat, 4 runs (88 to 108 atoms): 75 to 204 s each on 16 vCPUs (AMD EPYC, Intel Xeon).", "r²SCAN relaxation, 16 runs (88 to 108 atoms): 119 to 706 s each on 16 vCPUs (AMD EPYC, Intel Xeon).", "search for the boundary's structure with the learned potential PET-OMat, 3 runs (88 to 100 atoms): 48 to 56 s each on 16 vCPUs (Intel Xeon)."]}